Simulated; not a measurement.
{"series": "The resistance that Al adds to conductors' grain boundaries", "what_changes": "the conductor and its boundary, and with them the coverage, which is the calculated one nearest 3 guests per nm²", "about": "These values are gathered from the members' own records, and the series may have further members that aren't given here. A pair of members is compared in the methods that have both. The methods disagree on it if two put it in opposite orders, each by more than any stated margin, and it's otherwise too close to tell if one is within that margin. Signs are counted likewise. A percentage is null where the mean size is within the margin. Agreement between methods doesn't show that they're right.", "quantities": [{"quantity": "the added specific resistance, in fΩ m²", "methods_and_checks": [{"for": ["Al at the Σ11 (113)[1-10] symmetric tilt boundary of Cu (fcc), 3.14 per nm²", "Al at the Σ11 (332)[1-10] symmetric tilt boundary of Cu (fcc), 3.34 per nm²", "Al at the Σ13 (320)[001] symmetric tilt boundary of Cu (fcc), 4.34 per nm²", "Al at the Σ13 (431)[-111] symmetric tilt boundary of Cu (fcc), 3.07 per nm²", "Al at the Σ13 (510)[001] symmetric tilt boundary of Cu (fcc), 3.07 per nm²", "Al at the Σ17 (410)[001] symmetric tilt boundary of Cu (fcc), 3.79 per nm²", "Al at the Σ19 (331)[1-10] symmetric tilt boundary of Cu (fcc), 3.59 per nm²", "Al at the Σ27 (115)[1-10] symmetric tilt boundary of Cu (fcc), 3.01 per nm²", "Al at the Σ3 (111)[1-10] symmetric tilt boundary of Cu (fcc), 3.01 per nm²", "Al at the Σ3 (112)[1-10] symmetric tilt boundary of Cu (fcc), 3.19 per nm²", "Al at the Σ5 (001) twist boundary of Cu (fcc), 3.13 per nm²", "Al at the Σ5 (210)[001] symmetric tilt boundary of Cu (fcc), 3.5 per nm²", "Al at the Σ5 (310)[001] symmetric tilt boundary of Cu (fcc), 2.47 per nm²", "Al at the Σ7 (111) twist boundary of Cu (fcc), 2.58 per nm²", "Al at the Σ7 (321)[-111] symmetric tilt boundary of Cu (fcc), 4.18 per nm²", "Al at the Σ9 (111)/(-1-15)[1-10] asymmetric tilt boundary of Cu (fcc), 1.0 per nm²", "Al at the Σ9 (114)[1-10] symmetric tilt boundary of Cu (fcc), 3.69 per nm²", "Al at the Σ9 (221)[1-10] symmetric tilt boundary of Cu (fcc), 2.61 per nm²", "Al at the (10-11)[1-210] symmetric tilt boundary of Ru (hcp), 2.53 per nm²", "Al at the (10-12)[1-210] symmetric tilt boundary of Ru (hcp), 2.92 per nm²", "Al at the (10-13)[1-210] symmetric tilt boundary of Ru (hcp), 2.25 per nm²", "Al at the (11-21)[1-100] symmetric tilt boundary of Ru (hcp), 2.39 per nm²", "Al at the (11-22)[1-100] symmetric tilt boundary of Ru (hcp), 4.23 per nm²", "Al at the (11-23)[1-100] symmetric tilt boundary of Ru (hcp), 3.63 per nm²", "Al at the (11-24)[1-100] symmetric tilt boundary of Ru (hcp), 3.1 per nm²", "Al at the (20-21)[1-210] symmetric tilt boundary of Ru (hcp), 4.18 per nm²", "Al at the (21-31) twin boundary of Ru (hcp), 3.21 per nm²", "Al at the Σ11 (113)[1-10] symmetric tilt boundary of Mo (bcc), 3.04 per nm²", "Al at the Σ11 (113)[1-10] symmetric tilt boundary of Rh (fcc), 2.78 per nm²", "Al at the Σ11 (332)[1-10] symmetric tilt boundary of Mo (bcc), 4.3 per nm²", "Al at the Σ13 (431)[-111] symmetric tilt boundary of Mo (bcc), 3.95 per nm²", "Al at the Σ13 (510)[001] symmetric tilt boundary of Mo (bcc), 3.95 per nm²", "Al at the Σ17 (530)[001] symmetric tilt boundary of Mo (bcc), 3.46 per nm²", "Al at the Σ19 (116)[1-10] symmetric tilt boundary of Mo (bcc), 3.27 per nm²", "Al at the Σ3 (110) twist boundary of Mo (bcc), 2.37 per nm²", "Al at the Σ3 (111)[1-10] symmetric tilt boundary of Mo (bcc), 2.91 per nm²", "Al at the Σ3 (111)[1-10] symmetric tilt boundary of Rh (fcc), 3.2 per nm²", "Al at the Σ3 (112)[1-10] symmetric tilt boundary of Mo (bcc), 2.74 per nm²", "Al at the Σ3 (112)[1-10] symmetric tilt boundary of Rh (fcc), 2.83 per nm²", "Al at the Σ5 (001) twist boundary of Mo (bcc), 2.01 per nm²", "Al at the Σ5 (001) twist boundary of Rh (fcc), 2.77 per nm²", "Al at the Σ5 (210)[001] symmetric tilt boundary of Mo (bcc), 1.13 per nm²", "Al at the Σ5 (210)[001] symmetric tilt boundary of Rh (fcc), 3.1 per nm²", "Al at the Σ5 (310)[001] symmetric tilt boundary of Mo (bcc), 3.19 per nm²", "Al at the Σ5 (310)[001] symmetric tilt boundary of Rh (fcc), 4.38 per nm²", "Al at the Σ7 (0001) twist boundary of Ru (hcp), 2.26 per nm²", "Al at the Σ7 (21-30)[0001] symmetric tilt boundary of Ru (hcp), 3.28 per nm²", "Al at the Σ7 (321)[-111] symmetric tilt boundary of Mo (bcc), 2.69 per nm²", "Al at the Σ7 (321)[-111] symmetric tilt boundary of Rh (fcc), 3.7 per nm²", "Al at the Σ9 (114)[1-10] symmetric tilt boundary of Mo (bcc), 2.37 per nm²", "Al at the Σ9 (114)[1-10] symmetric tilt boundary of Rh (fcc), 3.26 per nm²", "Al at the Σ9 (221)[1-10] symmetric tilt boundary of Mo (bcc), 3.36 per nm²", "Al at the Σ9 (221)[1-10] symmetric tilt boundary of Rh (fcc), 2.31 per nm²", "Al in place of Co at the Σ11 (113)[1-10] symmetric tilt boundary of CoSi2 (fluorite), 2.13 per nm²", "Al in place of Co at the Σ3 (112)[1-10] symmetric tilt boundary of CoSi2 (fluorite), 2.89 per nm²", "Al in place of Co at the Σ5 (310)[001] symmetric tilt boundary of CoSi2 (fluorite), 1.12 per nm²", "Al in place of Co at the Σ9 (221)[1-10] symmetric tilt boundary of CoSi2 (fluorite), 2.36 per nm²", "Al in place of Cu at the (101)[010] symmetric tilt boundary of CuAl2 (θ phase), 4.34 per nm²", "Al in place of Cu at the (112)[1-10] symmetric tilt boundary of CuAl2 (θ phase), 1.21 per nm²", "Al in place of Cu at the (211) twin boundary of CuAl2 (θ phase), 2.71 per nm²", "Al in place of Cu at the Σ5 (310)[001] symmetric tilt boundary of CuAl2 (θ phase), 2.2 per nm²", "Al in place of Mo at the (112)[1-10] symmetric tilt boundary of MoSi2 (C11b), 2.44 per nm²", "Al in place of Ni at the (011) twin boundary of NiSi (MnP type), 3.01 per nm²", "Al in place of Ni at the (101) twin boundary of NiSi (MnP type), 0.99 per nm²", "Al in place of Ni at the (110) twin boundary of NiSi (MnP type), 2.94 per nm²", "Al in place of Ni at the (111) twin boundary of NiSi (MnP type), 2.63 per nm²", "Al in place of Ni at the Σ3 (111)[1-10] symmetric tilt boundary of NiAl (CsCl type), 3.52 per nm²", "Al in place of Ni at the Σ3 (112)[1-10] symmetric tilt boundary of NiAl (CsCl type), 2.49 per nm²", "Al in place of Ni at the Σ5 (210)[001] symmetric tilt boundary of NiAl (CsCl type), 2.73 per nm²", "Al in place of Ni at the Σ5 (310)[001] symmetric tilt boundary of NiAl (CsCl type), 3.86 per nm²", "Al in place of Ni at the Σ7 (321)[-111] symmetric tilt boundary of NiAl (CsCl type), 3.26 per nm²", "Al in place of Ni at the Σ9 (221)[1-10] symmetric tilt boundary of NiAl (CsCl type), 4.06 per nm²", "Al in place of Ru at the Σ3 (111)[1-10] symmetric tilt boundary of RuAl (CsCl type), 3.24 per nm²", "Al in place of Ru at the Σ3 (112)[1-10] symmetric tilt boundary of RuAl (CsCl type), 2.29 per nm²", "Al in place of Ru at the Σ5 (210)[001] symmetric tilt boundary of RuAl (CsCl type), 2.51 per nm²", "Al in place of Ru at the Σ5 (310)[001] symmetric tilt boundary of RuAl (CsCl type), 3.55 per nm²", "Al in place of Ru at the Σ7 (321)[-111] symmetric tilt boundary of RuAl (CsCl type), 3.0 per nm²", "Al in place of Ru at the Σ9 (221)[1-10] symmetric tilt boundary of RuAl (CsCl type), 3.75 per nm²", "Al in place of Sc at the Σ11 (113)[1-10] symmetric tilt boundary of Al3Sc (L12), 1.81 per nm²", "Al in place of Sc at the Σ3 (112)[1-10] symmetric tilt boundary of Al3Sc (L12), 1.22 per nm²", "Al in place of Sc at the Σ5 (210)[001] symmetric tilt boundary of Al3Sc (L12), 2.68 per nm²", "Al in place of Sc at the Σ5 (310)[001] symmetric tilt boundary of Al3Sc (L12), 1.89 per nm²", "Al in place of Si at the (011) twin boundary of NiSi (MnP type), 3.01 per nm²", "Al in place of Si at the (011) twin boundary of TiSi2 (C54), 3.53 per nm²", "Al in place of Si at the (101) twin boundary of NiSi (MnP type), 1.98 per nm²", "Al in place of Si at the (101) twin boundary of TiSi2 (C54), 2.49 per nm²", "Al in place of Si at the (110) twin boundary of NiSi (MnP type), 2.94 per nm²", "Al in place of Si at the (111) twin boundary of NiSi (MnP type), 2.63 per nm²", "Al in place of Si at the (112)[1-10] symmetric tilt boundary of MoSi2 (C11b), 2.44 per nm²", "Al in place of Si at the (113) twin boundary of TiSi2 (C54), 2.79 per nm²", "Al in place of Si at the (131) twin boundary of TiSi2 (C54), 2.74 per nm²", "Al in place of Si at the Σ11 (113)[1-10] symmetric tilt boundary of CoSi2 (fluorite), 2.13 per nm²", "Al in place of Si at the Σ3 (112)[1-10] symmetric tilt boundary of CoSi2 (fluorite), 2.89 per nm²", "Al in place of Si at the Σ5 (310)[001] symmetric tilt boundary of CoSi2 (fluorite), 1.12 per nm²", "Al in place of Si at the Σ9 (221)[1-10] symmetric tilt boundary of CoSi2 (fluorite), 2.36 per nm²", "Al in place of Ti at the (011) twin boundary of TiSi2 (C54), 3.53 per nm²", "Al in place of Ti at the (101) twin boundary of TiSi2 (C54), 2.49 per nm²", "Al in place of Ti at the (113) twin boundary of TiSi2 (C54), 2.79 per nm²", "Al in place of Ti at the (131) twin boundary of TiSi2 (C54), 2.74 per nm²"], "about": "Landauer transmission from plane-wave DFT, in r²SCAN, PBEsol and LAK (the meta-GGA of Lebeda, Aschebrock and Kümmel), across one flat, ordered boundary that r²SCAN relaxed from potentials' proposals. The resistance leaves out the perfect crystals' ballistic one. We found no usable measurement of what a known amount of an impurity adds to a boundary's resistance. On elemental metals' clean boundaries this method missed its lab check, as in earlier studies, since real polycrystals resisted up to several times as much. The guests are an ordered array, relaxed from the lowest site that a dilute search found."}, {"for": ["Al at the Σ11 (113)[1-10] symmetric tilt boundary of Ir (fcc), 2.72 per nm²", "Al at the Σ3 (111)[1-10] symmetric tilt boundary of Ir (fcc), 3.12 per nm²", "Al at the Σ3 (111)[1-10] symmetric tilt boundary of W (bcc), 2.87 per nm²", "Al at the Σ3 (112)[1-10] symmetric tilt boundary of Ir (fcc), 2.76 per nm²", "Al at the Σ3 (112)[1-10] symmetric tilt boundary of W (bcc), 2.71 per nm²", "Al at the Σ5 (001) twist boundary of Ir (fcc), 2.71 per nm²", "Al at the Σ5 (210)[001] symmetric tilt boundary of Ir (fcc), 3.03 per nm²", "Al at the Σ5 (210)[001] symmetric tilt boundary of W (bcc), 1.11 per nm²", "Al at the Σ5 (310)[001] symmetric tilt boundary of Ir (fcc), 4.28 per nm²", "Al at the Σ5 (310)[001] symmetric tilt boundary of W (bcc), 3.15 per nm²", "Al at the Σ7 (321)[-111] symmetric tilt boundary of Ir (fcc), 3.62 per nm²", "Al at the Σ9 (114)[1-10] symmetric tilt boundary of Ir (fcc), 3.19 per nm²", "Al at the Σ9 (114)[1-10] symmetric tilt boundary of W (bcc), 2.35 per nm²", "Al at the Σ9 (221)[1-10] symmetric tilt boundary of Ir (fcc), 2.25 per nm²"], "about": "Landauer transmission from plane-wave DFT, in r²SCAN, PBEsol, LAK (the meta-GGA of Lebeda, Aschebrock and Kümmel) and PBEsol+SOC (with spin–orbit coupling), across one flat, ordered boundary that r²SCAN relaxed from potentials' proposals. The resistance leaves out the perfect crystals' ballistic one. We found no usable measurement of what a known amount of an impurity adds to a boundary's resistance. On elemental metals' clean boundaries this method missed its lab check, as in earlier studies, since real polycrystals resisted up to several times as much. The guests are an ordered array, relaxed from the lowest site that a dilute search found."}], "members": [{"member": "Al at the Σ11 (113)[1-10] symmetric tilt boundary of Cu (fcc), 3.14 per nm²", "note": "The clean boundary has 0.065 fΩ m² in r²SCAN. In r²SCAN and PBEsol and LAK this cell or the clean one lacks the second, refined self-consistent run, so their difference is less sure.", "r²SCAN": 0.0578, "PBEsol": 0.0538, "LAK": 0.0634}, {"member": "Al at the Σ11 (332)[1-10] symmetric tilt boundary of Cu (fcc), 3.34 per nm²", "note": "The clean boundary has 0.183 fΩ m² in r²SCAN. In r²SCAN and PBEsol and LAK this cell or the clean one lacks the second, refined self-consistent run, so their difference is less sure.", "r²SCAN": 0.033, "PBEsol": 0.028, "LAK": 0.038}, {"member": "Al at the Σ13 (320)[001] symmetric tilt boundary of Cu (fcc), 4.34 per nm²", "note": "The clean boundary has 0.117 fΩ m² in r²SCAN. In r²SCAN and PBEsol and LAK this cell or the clean one lacks the second, refined self-consistent run, so their difference is less sure.", "r²SCAN": 0.053, "PBEsol": 0.048, "LAK": 0.063}, {"member": "Al at the Σ13 (431)[-111] symmetric tilt boundary of Cu (fcc), 3.07 per nm²", "note": "The clean boundary has 0.141 fΩ m² in r²SCAN. In r²SCAN and PBEsol and LAK this cell or the clean one lacks the second, refined self-consistent run, so their difference is less sure.", "r²SCAN": 0.042, "PBEsol": 0.034, "LAK": 0.053}, {"member": "Al at the Σ13 (510)[001] symmetric tilt boundary of Cu (fcc), 3.07 per nm²", "note": "The clean boundary has 0.112 fΩ m² in r²SCAN. In r²SCAN and PBEsol and LAK this cell or the clean one lacks the second, refined self-consistent run, so their difference is less sure.", "r²SCAN": 0.047, "PBEsol": 0.038, "LAK": 0.06}, {"member": "Al at the Σ17 (410)[001] symmetric tilt boundary of Cu (fcc), 3.79 per nm²", "note": "The clean boundary has 0.129 fΩ m² in r²SCAN. In r²SCAN and PBEsol and LAK this cell or the clean one lacks the second, refined self-consistent run, so their difference is less sure.", "r²SCAN": 0.04, "PBEsol": 0.03, "LAK": 0.054}, {"member": "Al at the Σ19 (331)[1-10] symmetric tilt boundary of Cu (fcc), 3.59 per nm²", "note": "The clean boundary has 0.255 fΩ m² in r²SCAN. In r²SCAN and PBEsol and LAK this cell or the clean one lacks the second, refined self-consistent run, so their difference is less sure.", "r²SCAN": 0.081, "PBEsol": 0.074, "LAK": 0.091}, {"member": "Al at the Σ27 (115)[1-10] symmetric tilt boundary of Cu (fcc), 3.01 per nm²", "note": "The clean boundary has 0.121 fΩ m² in r²SCAN. The bicrystal in which it was searched was distorted even in its grains' middles, so thicker grains may have another form. In r²SCAN and PBEsol and LAK this cell or the clean one lacks the second, refined self-consistent run, so their difference is less sure. An atom moved by 0.3 Å in the last relaxation, so this form differs from the bicrystal's.", "r²SCAN": 0.069, "PBEsol": 0.062, "LAK": 0.079}, {"member": "Al at the Σ3 (111)[1-10] symmetric tilt boundary of Cu (fcc), 3.01 per nm²", "note": "The clean boundary has 0.0251 fΩ m² in r²SCAN. In r²SCAN the guest hardly binds to this boundary, if at all, so it wouldn't gather there. Its site lies 0.0 Å from the plane. In r²SCAN and PBEsol and LAK this cell or the clean one lacks the second, refined self-consistent run, so their difference is less sure.", "r²SCAN": 0.0376, "PBEsol": 0.0327, "LAK": 0.0431}, {"member": "Al at the Σ3 (112)[1-10] symmetric tilt boundary of Cu (fcc), 3.19 per nm²", "note": "The clean boundary has 0.105 fΩ m² in r²SCAN. In r²SCAN and PBEsol and LAK this cell or the clean one lacks the second, refined self-consistent run, so their difference is less sure.", "r²SCAN": 0.073, "PBEsol": 0.069, "LAK": 0.08}, {"member": "Al at the Σ5 (001) twist boundary of Cu (fcc), 3.13 per nm²", "note": "The clean boundary has 0.158 fΩ m² in r²SCAN. In r²SCAN and PBEsol and LAK this cell or the clean one lacks the second, refined self-consistent run, so their difference is less sure.", "r²SCAN": 0.04, "PBEsol": 0.036, "LAK": 0.045}, {"member": "Al at the Σ5 (210)[001] symmetric tilt boundary of Cu (fcc), 3.5 per nm²", "note": "The clean boundary has 0.141 fΩ m² in r²SCAN. In r²SCAN and PBEsol and LAK this cell or the clean one lacks the second, refined self-consistent run, so their difference is less sure.", "r²SCAN": 0.021, "PBEsol": 0.016, "LAK": 0.029}, {"member": "Al at the Σ5 (310)[001] symmetric tilt boundary of Cu (fcc), 2.47 per nm²", "note": "The clean boundary has 0.153 fΩ m² in r²SCAN. The methods differ by more than twofold on what the guest adds, so its size is unsettled. In r²SCAN and PBEsol and LAK this cell or the clean one lacks the second, refined self-consistent run, so their difference is less sure.", "r²SCAN": -0.001, "PBEsol": -0.005, "LAK": 0.005}, {"member": "Al at the Σ7 (111) twist boundary of Cu (fcc), 2.58 per nm²", "note": "The clean boundary has 0.104 fΩ m² in r²SCAN. From its start at the searched site the grains slid by 0.1 Å, and neighbours' distances changed by up to 1.6 Å. So the boundary has changed its form, and the added resistance includes that. In r²SCAN and PBEsol and LAK this cell or the clean one lacks the second, refined self-consistent run, so their difference is less sure.", "r²SCAN": 0.029, "PBEsol": 0.025, "LAK": 0.033}, {"member": "Al at the Σ7 (321)[-111] symmetric tilt boundary of Cu (fcc), 4.18 per nm²", "note": "The clean boundary has 0.157 fΩ m² in r²SCAN. In r²SCAN and PBEsol and LAK this cell or the clean one lacks the second, refined self-consistent run, so their difference is less sure.", "r²SCAN": 0.045, "PBEsol": 0.035, "LAK": 0.06}, {"member": "Al at the Σ9 (111)/(-1-15)[1-10] asymmetric tilt boundary of Cu (fcc), 1.0 per nm²", "note": "The clean boundary has 0.143 fΩ m² in r²SCAN. A lower candidate was set aside, since its grains had distorted to their middles or its relaxation hadn't ended. In r²SCAN and PBEsol and LAK this cell or the clean one lacks the second, refined self-consistent run, so their difference is less sure.", "r²SCAN": 0.003, "PBEsol": 0.001, "LAK": 0.005}, {"member": "Al at the Σ9 (114)[1-10] symmetric tilt boundary of Cu (fcc), 3.69 per nm²", "note": "The clean boundary has 0.118 fΩ m² in r²SCAN. Few or none of the search's random starts led straight to this form, so a lower one may well exist. In r²SCAN and PBEsol and LAK this cell or the clean one lacks the second, refined self-consistent run, so their difference is less sure.", "r²SCAN": 0.074, "PBEsol": 0.065, "LAK": 0.085}, {"member": "Al at the Σ9 (221)[1-10] symmetric tilt boundary of Cu (fcc), 2.61 per nm²", "note": "The clean boundary has 0.25 fΩ m² in r²SCAN. In r²SCAN the guest hardly binds to this boundary, if at all, so it wouldn't gather there. Its site lies 1.5 Å from the plane. In r²SCAN and PBEsol and LAK this cell or the clean one lacks the second, refined self-consistent run, so their difference is less sure.", "r²SCAN": 0.025, "PBEsol": 0.023, "LAK": 0.03}, {"member": "Al at the (10-11)[1-210] symmetric tilt boundary of Ru (hcp), 2.53 per nm²", "note": "The clean boundary has 0.284 fΩ m² in r²SCAN. In r²SCAN and PBEsol and LAK this cell or the clean one lacks the second, refined self-consistent run, so their difference is less sure.", "r²SCAN": 0.281, "PBEsol": 0.285, "LAK": 0.28}, {"member": "Al at the (10-12)[1-210] symmetric tilt boundary of Ru (hcp), 2.92 per nm²", "note": "The clean boundary has 0.544 fΩ m² in r²SCAN. In r²SCAN and PBEsol and LAK this cell or the clean one lacks the second, refined self-consistent run, so their difference is less sure. In the transmission's longer slab r²SCAN leaves a force of 0.13 eV/Å on a relaxed atom.", "r²SCAN": 0.039, "PBEsol": 0.038, "LAK": 0.038}, {"member": "Al at the (10-13)[1-210] symmetric tilt boundary of Ru (hcp), 2.25 per nm²", "note": "The clean boundary has 0.319 fΩ m² in r²SCAN. In r²SCAN and PBEsol and LAK this cell or the clean one lacks the second, refined self-consistent run, so their difference is less sure. In the transmission's longer slab r²SCAN leaves a force of 0.16 eV/Å on a relaxed atom.", "r²SCAN": 0.159, "PBEsol": 0.158, "LAK": 0.161}, {"member": "Al at the (11-21)[1-100] symmetric tilt boundary of Ru (hcp), 2.39 per nm²", "note": "The clean boundary has 0.396 fΩ m² in r²SCAN. In r²SCAN and PBEsol and LAK this cell or the clean one lacks the second, refined self-consistent run, so their difference is less sure.", "r²SCAN": 0.138, "PBEsol": 0.139, "LAK": 0.14}, {"member": "Al at the (11-22)[1-100] symmetric tilt boundary of Ru (hcp), 4.23 per nm²", "note": "The clean boundary has 0.392 fΩ m² in r²SCAN. In r²SCAN and PBEsol and LAK this cell or the clean one lacks the second, refined self-consistent run, so their difference is less sure.", "r²SCAN": 0.235, "PBEsol": 0.235, "LAK": 0.238}, {"member": "Al at the (11-23)[1-100] symmetric tilt boundary of Ru (hcp), 3.63 per nm²", "note": "The clean boundary has 0.649 fΩ m² in r²SCAN. In r²SCAN and PBEsol and LAK this cell or the clean one lacks the second, refined self-consistent run, so their difference is less sure. In the transmission's longer slab r²SCAN leaves a force of 0.13 eV/Å on a relaxed atom.", "r²SCAN": 0.016, "PBEsol": 0.012, "LAK": 0.023}, {"member": "Al at the (11-24)[1-100] symmetric tilt boundary of Ru (hcp), 3.1 per nm²", "note": "The clean boundary has 0.743 fΩ m² in r²SCAN. In r²SCAN and PBEsol and LAK this cell or the clean one lacks the second, refined self-consistent run, so their difference is less sure. In the transmission's longer slab r²SCAN leaves a force of 0.17 eV/Å on a relaxed atom.", "r²SCAN": 0.192, "PBEsol": 0.192, "LAK": 0.196}, {"member": "Al at the (20-21)[1-210] symmetric tilt boundary of Ru (hcp), 4.18 per nm²", "note": "The clean boundary has 0.466 fΩ m² in r²SCAN. In r²SCAN and PBEsol and LAK this cell or the clean one lacks the second, refined self-consistent run, so their difference is less sure. In the transmission's longer slab r²SCAN leaves a force of 0.16 eV/Å on a relaxed atom.", "r²SCAN": 0.28, "PBEsol": 0.274, "LAK": 0.289}, {"member": "Al at the (21-31) twin boundary of Ru (hcp), 3.21 per nm²", "note": "The clean boundary has 0.767 fΩ m² in r²SCAN. In r²SCAN and PBEsol and LAK this cell or the clean one lacks the second, refined self-consistent run, so their difference is less sure.", "r²SCAN": 0.183, "PBEsol": 0.177, "LAK": 0.189}, {"member": "Al at the Σ11 (113)[1-10] symmetric tilt boundary of Ir (fcc), 2.72 per nm²", "note": "The clean boundary has 0.284 fΩ m² in r²SCAN. In r²SCAN and PBEsol and LAK and PBEsol+SOC this cell or the clean one lacks the second, refined self-consistent run, so their difference is less sure.", "r²SCAN": 0.193, "PBEsol": 0.191, "LAK": 0.199, "PBEsol+SOC": 0.186}, {"member": "Al at the Σ11 (113)[1-10] symmetric tilt boundary of Mo (bcc), 3.04 per nm²", "note": "The clean boundary has 0.858 fΩ m² in r²SCAN. In r²SCAN and PBEsol and LAK this cell or the clean one lacks the second, refined self-consistent run, so their difference is less sure. In the transmission's longer slab r²SCAN leaves a force of 0.17 eV/Å on a relaxed atom.", "r²SCAN": 0.237, "PBEsol": 0.22, "LAK": 0.261}, {"member": "Al at the Σ11 (113)[1-10] symmetric tilt boundary of Rh (fcc), 2.78 per nm²", "note": "The clean boundary has 0.194 fΩ m² in r²SCAN. In r²SCAN and PBEsol and LAK this cell or the clean one lacks the second, refined self-consistent run, so their difference is less sure.", "r²SCAN": 0.133, "PBEsol": 0.137, "LAK": 0.129}, {"member": "Al at the Σ11 (332)[1-10] symmetric tilt boundary of Mo (bcc), 4.3 per nm²", "note": "The clean boundary has 0.914 fΩ m² in r²SCAN. In r²SCAN and PBEsol and LAK this cell or the clean one lacks the second, refined self-consistent run, so their difference is less sure. In the transmission's longer slab r²SCAN leaves a force of 0.15 eV/Å on a relaxed atom.", "r²SCAN": -0.037, "PBEsol": -0.044, "LAK": -0.032}, {"member": "Al at the Σ13 (431)[-111] symmetric tilt boundary of Mo (bcc), 3.95 per nm²", "note": "The clean boundary has 0.811 fΩ m² in r²SCAN. In r²SCAN and PBEsol and LAK this cell or the clean one lacks the second, refined self-consistent run, so their difference is less sure. In the transmission's longer slab r²SCAN leaves a force of 0.12 eV/Å on a relaxed atom.", "r²SCAN": 0.278, "PBEsol": 0.269, "LAK": 0.289}, {"member": "Al at the Σ13 (510)[001] symmetric tilt boundary of Mo (bcc), 3.95 per nm²", "note": "The clean boundary has 0.588 fΩ m² in r²SCAN. From its start at the searched site the grains slid by 0.4 Å, and neighbours' distances changed by up to 0.3 Å. So the boundary has changed its form, and the added resistance includes that. In r²SCAN and PBEsol and LAK this cell or the clean one lacks the second, refined self-consistent run, so their difference is less sure.", "r²SCAN": 0.393, "PBEsol": 0.377, "LAK": 0.418}, {"member": "Al at the Σ17 (530)[001] symmetric tilt boundary of Mo (bcc), 3.46 per nm²", "note": "The clean boundary has 0.861 fΩ m² in r²SCAN. In r²SCAN and PBEsol and LAK this cell or the clean one lacks the second, refined self-consistent run, so their difference is less sure.", "r²SCAN": 0.256, "PBEsol": 0.253, "LAK": 0.255}, {"member": "Al at the Σ19 (116)[1-10] symmetric tilt boundary of Mo (bcc), 3.27 per nm²", "note": "The clean boundary has 0.851 fΩ m² in r²SCAN. In r²SCAN and PBEsol and LAK this cell or the clean one lacks the second, refined self-consistent run, so their difference is less sure.", "r²SCAN": 0.05, "PBEsol": 0.052, "LAK": 0.047}, {"member": "Al at the Σ3 (110) twist boundary of Mo (bcc), 2.37 per nm²", "note": "The clean boundary has 0.76 fΩ m² in r²SCAN. In r²SCAN the guest hardly binds to this boundary, if at all, so it wouldn't gather there. Its site lies 1.2 Å from the plane. In r²SCAN and PBEsol and LAK this cell or the clean one lacks the second, refined self-consistent run, so their difference is less sure.", "r²SCAN": 0.189, "PBEsol": 0.164, "LAK": 0.217}, {"member": "Al at the Σ3 (111)[1-10] symmetric tilt boundary of Ir (fcc), 3.12 per nm²", "note": "The clean boundary has 0.0979 fΩ m² in r²SCAN. In r²SCAN and PBEsol and LAK and PBEsol+SOC this cell or the clean one lacks the second, refined self-consistent run, so their difference is less sure.", "r²SCAN": 0.283, "PBEsol": 0.278, "LAK": 0.293, "PBEsol+SOC": 0.278}, {"member": "Al at the Σ3 (111)[1-10] symmetric tilt boundary of Mo (bcc), 2.91 per nm²", "note": "The clean boundary has 0.787 fΩ m² in r²SCAN. In r²SCAN and PBEsol and LAK this cell or the clean one lacks the second, refined self-consistent run, so their difference is less sure.", "r²SCAN": 0.135, "PBEsol": 0.108, "LAK": 0.189}, {"member": "Al at the Σ3 (111)[1-10] symmetric tilt boundary of Rh (fcc), 3.2 per nm²", "note": "The clean boundary has 0.0737 fΩ m² in r²SCAN. In r²SCAN and PBEsol and LAK this cell or the clean one lacks the second, refined self-consistent run, so their difference is less sure.", "r²SCAN": 0.229, "PBEsol": 0.228, "LAK": 0.231}, {"member": "Al at the Σ3 (111)[1-10] symmetric tilt boundary of W (bcc), 2.87 per nm²", "note": "The clean boundary has 1.47 fΩ m² in r²SCAN. The methods differ by more than twofold on what the guest adds, so its size is unsettled. In r²SCAN and PBEsol and LAK and PBEsol+SOC this cell or the clean one lacks the second, refined self-consistent run, so their difference is less sure.", "r²SCAN": 0.4, "PBEsol": 0.25, "LAK": 0.66, "PBEsol+SOC": 0.43}, {"member": "Al at the Σ3 (112)[1-10] symmetric tilt boundary of Ir (fcc), 2.76 per nm²", "note": "The clean boundary has 0.575 fΩ m² in r²SCAN. In r²SCAN and PBEsol and LAK and PBEsol+SOC this cell or the clean one lacks the second, refined self-consistent run, so their difference is less sure.", "r²SCAN": 0.149, "PBEsol": 0.144, "LAK": 0.159, "PBEsol+SOC": 0.125}, {"member": "Al at the Σ3 (112)[1-10] symmetric tilt boundary of Mo (bcc), 2.74 per nm²", "note": "The clean boundary has 0.66 fΩ m² in r²SCAN. In r²SCAN the guest hardly binds to this boundary, if at all, so it wouldn't gather there. Its site lies 1.4 Å from the plane. In r²SCAN and PBEsol and LAK this cell or the clean one lacks the second, refined self-consistent run, so their difference is less sure. In the transmission's longer slab r²SCAN leaves a force of 0.13 eV/Å on a relaxed atom.", "r²SCAN": 0.218, "PBEsol": 0.198, "LAK": 0.246}, {"member": "Al at the Σ3 (112)[1-10] symmetric tilt boundary of Rh (fcc), 2.83 per nm²", "note": "The clean boundary has 0.368 fΩ m² in r²SCAN. In r²SCAN and PBEsol and LAK this cell or the clean one lacks the second, refined self-consistent run, so their difference is less sure.", "r²SCAN": 0.12, "PBEsol": 0.115, "LAK": 0.122}, {"member": "Al at the Σ3 (112)[1-10] symmetric tilt boundary of W (bcc), 2.71 per nm²", "note": "The clean boundary has 0.996 fΩ m² in r²SCAN. In r²SCAN and PBEsol and LAK and PBEsol+SOC this cell or the clean one lacks the second, refined self-consistent run, so their difference is less sure. In the transmission's longer slab r²SCAN leaves a force of 0.12 eV/Å on a relaxed atom.", "r²SCAN": 0.481, "PBEsol": 0.377, "LAK": 0.71, "PBEsol+SOC": 0.4}, {"member": "Al at the Σ5 (001) twist boundary of Ir (fcc), 2.71 per nm²", "note": "The clean boundary has 0.604 fΩ m² in r²SCAN. In r²SCAN and PBEsol and LAK and PBEsol+SOC this cell or the clean one lacks the second, refined self-consistent run, so their difference is less sure.", "r²SCAN": 0.135, "PBEsol": 0.121, "LAK": 0.15, "PBEsol+SOC": 0.119}, {"member": "Al at the Σ5 (001) twist boundary of Mo (bcc), 2.01 per nm²", "note": "The clean boundary has 1.12 fΩ m² in r²SCAN. In r²SCAN and PBEsol and LAK this cell or the clean one lacks the second, refined self-consistent run, so their difference is less sure. In the transmission's longer slab r²SCAN leaves a force of 0.12 eV/Å on a relaxed atom.", "r²SCAN": 0.07, "PBEsol": 0.05, "LAK": 0.1}, {"member": "Al at the Σ5 (001) twist boundary of Rh (fcc), 2.77 per nm²", "note": "The clean boundary has 0.398 fΩ m² in r²SCAN. In r²SCAN and PBEsol and LAK this cell or the clean one lacks the second, refined self-consistent run, so their difference is less sure.", "r²SCAN": 0.111, "PBEsol": 0.103, "LAK": 0.115}, {"member": "Al at the Σ5 (210)[001] symmetric tilt boundary of Ir (fcc), 3.03 per nm²", "note": "The clean boundary has 0.456 fΩ m² in r²SCAN. In r²SCAN and PBEsol and LAK and PBEsol+SOC this cell or the clean one lacks the second, refined self-consistent run, so their difference is less sure.", "r²SCAN": 0.332, "PBEsol": 0.316, "LAK": 0.353, "PBEsol+SOC": 0.292}, {"member": "Al at the Σ5 (210)[001] symmetric tilt boundary of Mo (bcc), 1.13 per nm²", "note": "The clean boundary has 0.946 fΩ m² in r²SCAN. In r²SCAN and PBEsol and LAK this cell or the clean one lacks the second, refined self-consistent run, so their difference is less sure.", "r²SCAN": 0.017, "PBEsol": 0.007, "LAK": 0.036}, {"member": "Al at the Σ5 (210)[001] symmetric tilt boundary of Rh (fcc), 3.1 per nm²", "note": "The clean boundary has 0.309 fΩ m² in r²SCAN. In r²SCAN and PBEsol and LAK this cell or the clean one lacks the second, refined self-consistent run, so their difference is less sure. In the transmission's longer slab r²SCAN leaves a force of 0.11 eV/Å on a relaxed atom.", "r²SCAN": 0.216, "PBEsol": 0.217, "LAK": 0.207}, {"member": "Al at the Σ5 (210)[001] symmetric tilt boundary of W (bcc), 1.11 per nm²", "note": "The clean boundary has 1.41 fΩ m² in r²SCAN. In r²SCAN and PBEsol and LAK and PBEsol+SOC this cell or the clean one lacks the second, refined self-consistent run, so their difference is less sure. In the transmission's longer slab r²SCAN leaves a force of 0.14 eV/Å on a relaxed atom.", "r²SCAN": 0.14, "PBEsol": 0.11, "LAK": 0.15, "PBEsol+SOC": 0.08}, {"member": "Al at the Σ5 (310)[001] symmetric tilt boundary of Ir (fcc), 4.28 per nm²", "note": "The clean boundary has 0.789 fΩ m² in r²SCAN. In r²SCAN and PBEsol and LAK and PBEsol+SOC this cell or the clean one lacks the second, refined self-consistent run, so their difference is less sure. In the transmission's longer slab r²SCAN leaves a force of 0.11 eV/Å on a relaxed atom.", "r²SCAN": 0.28, "PBEsol": 0.246, "LAK": 0.314, "PBEsol+SOC": 0.202}, {"member": "Al at the Σ5 (310)[001] symmetric tilt boundary of Mo (bcc), 3.19 per nm²", "note": "The clean boundary has 0.668 fΩ m² in r²SCAN. In r²SCAN and PBEsol and LAK this cell or the clean one lacks the second, refined self-consistent run, so their difference is less sure.", "r²SCAN": 0.327, "PBEsol": 0.317, "LAK": 0.341}, {"member": "Al at the Σ5 (310)[001] symmetric tilt boundary of Rh (fcc), 4.38 per nm²", "note": "The clean boundary has 0.525 fΩ m² in r²SCAN. In r²SCAN and PBEsol and LAK this cell or the clean one lacks the second, refined self-consistent run, so their difference is less sure. In the transmission's longer slab r²SCAN leaves a force of 0.12 eV/Å on a relaxed atom.", "r²SCAN": 0.204, "PBEsol": 0.193, "LAK": 0.209}, {"member": "Al at the Σ5 (310)[001] symmetric tilt boundary of W (bcc), 3.15 per nm²", "note": "The clean boundary has 1.13 fΩ m² in r²SCAN. In r²SCAN and PBEsol and LAK and PBEsol+SOC this cell or the clean one lacks the second, refined self-consistent run, so their difference is less sure.", "r²SCAN": 0.36, "PBEsol": 0.33, "LAK": 0.49, "PBEsol+SOC": 0.45}, {"member": "Al at the Σ7 (0001) twist boundary of Ru (hcp), 2.26 per nm²", "note": "The clean boundary has 0.627 fΩ m² in r²SCAN. In r²SCAN and PBEsol and LAK this cell or the clean one lacks the second, refined self-consistent run, so their difference is less sure.", "r²SCAN": 0.17, "PBEsol": 0.17, "LAK": 0.174}, {"member": "Al at the Σ7 (21-30)[0001] symmetric tilt boundary of Ru (hcp), 3.28 per nm²", "note": "The clean boundary has 0.576 fΩ m² in r²SCAN. In r²SCAN and PBEsol and LAK this cell or the clean one lacks the second, refined self-consistent run, so their difference is less sure.", "r²SCAN": 0.197, "PBEsol": 0.186, "LAK": 0.211}, {"member": "Al at the Σ7 (321)[-111] symmetric tilt boundary of Ir (fcc), 3.62 per nm²", "note": "The clean boundary has 0.755 fΩ m² in r²SCAN. From its start at the searched site the grains slid by 0.4 Å, and neighbours' distances changed by up to 0.2 Å. So the boundary has changed its form, and the added resistance includes that. In r²SCAN and PBEsol and LAK and PBEsol+SOC this cell or the clean one lacks the second, refined self-consistent run, so their difference is less sure.", "r²SCAN": 0.095, "PBEsol": 0.1, "LAK": 0.085, "PBEsol+SOC": 0.11}, {"member": "Al at the Σ7 (321)[-111] symmetric tilt boundary of Mo (bcc), 2.69 per nm²", "note": "The clean boundary has 0.767 fΩ m² in r²SCAN. In r²SCAN and PBEsol and LAK this cell or the clean one lacks the second, refined self-consistent run, so their difference is less sure. In the transmission's longer slab r²SCAN leaves a force of 0.12 eV/Å on a relaxed atom.", "r²SCAN": 0.308, "PBEsol": 0.277, "LAK": 0.352}, {"member": "Al at the Σ7 (321)[-111] symmetric tilt boundary of Rh (fcc), 3.7 per nm²", "note": "The clean boundary has 0.503 fΩ m² in r²SCAN. From its start at the searched site the grains slid by 1.0 Å, and neighbours' distances changed by up to 0.9 Å. So the boundary has changed its form, and the added resistance includes that. In r²SCAN and PBEsol and LAK this cell or the clean one lacks the second, refined self-consistent run, so their difference is less sure.", "r²SCAN": -0.008, "PBEsol": -0.006, "LAK": -0.005}, {"member": "Al at the Σ9 (114)[1-10] symmetric tilt boundary of Ir (fcc), 3.19 per nm²", "note": "The clean boundary has 0.55 fΩ m² in r²SCAN. Few or none of the search's random starts led straight to this form, so a lower one may well exist. In r²SCAN and PBEsol and LAK and PBEsol+SOC this cell or the clean one lacks the second, refined self-consistent run, so their difference is less sure.", "r²SCAN": 0.107, "PBEsol": 0.097, "LAK": 0.119, "PBEsol+SOC": 0.105}, {"member": "Al at the Σ9 (114)[1-10] symmetric tilt boundary of Mo (bcc), 2.37 per nm²", "note": "The clean boundary has 0.891 fΩ m² in r²SCAN. In r²SCAN and PBEsol and LAK this cell or the clean one lacks the second, refined self-consistent run, so their difference is less sure.", "r²SCAN": -0.011, "PBEsol": 0.008, "LAK": -0.026}, {"member": "Al at the Σ9 (114)[1-10] symmetric tilt boundary of Rh (fcc), 3.26 per nm²", "note": "The clean boundary has 0.41 fΩ m² in r²SCAN. In r²SCAN and PBEsol and LAK this cell or the clean one lacks the second, refined self-consistent run, so their difference is less sure.", "r²SCAN": 0.045, "PBEsol": 0.046, "LAK": 0.045}, {"member": "Al at the Σ9 (114)[1-10] symmetric tilt boundary of W (bcc), 2.35 per nm²", "note": "The clean boundary has 1.32 fΩ m² in r²SCAN. The methods differ by more than twofold on what the guest adds, so its size is unsettled. In r²SCAN and PBEsol and LAK and PBEsol+SOC this cell or the clean one lacks the second, refined self-consistent run, so their difference is less sure. In the transmission's longer slab r²SCAN leaves a force of 0.11 eV/Å on a relaxed atom.", "r²SCAN": 0.1, "PBEsol": 0.08, "LAK": 0.15, "PBEsol+SOC": 0.04}, {"member": "Al at the Σ9 (221)[1-10] symmetric tilt boundary of Ir (fcc), 2.25 per nm²", "note": "The clean boundary has 0.634 fΩ m² in r²SCAN. In r²SCAN and PBEsol and LAK and PBEsol+SOC this cell or the clean one lacks the second, refined self-consistent run, so their difference is less sure.", "r²SCAN": 0.183, "PBEsol": 0.179, "LAK": 0.195, "PBEsol+SOC": 0.173}, {"member": "Al at the Σ9 (221)[1-10] symmetric tilt boundary of Mo (bcc), 3.36 per nm²", "note": "The clean boundary has 0.894 fΩ m² in r²SCAN. In r²SCAN and PBEsol and LAK this cell or the clean one lacks the second, refined self-consistent run, so their difference is less sure. In the transmission's longer slab r²SCAN leaves a force of 0.11 eV/Å on a relaxed atom.", "r²SCAN": 0.238, "PBEsol": 0.193, "LAK": 0.313}, {"member": "Al at the Σ9 (221)[1-10] symmetric tilt boundary of Rh (fcc), 2.31 per nm²", "note": "The clean boundary has 0.404 fΩ m² in r²SCAN. In r²SCAN and PBEsol and LAK this cell or the clean one lacks the second, refined self-consistent run, so their difference is less sure. In the transmission's longer slab r²SCAN leaves a force of 0.10 eV/Å on a relaxed atom.", "r²SCAN": 0.123, "PBEsol": 0.124, "LAK": 0.121}, {"member": "Al in place of Co at the Σ11 (113)[1-10] symmetric tilt boundary of CoSi2 (fluorite), 2.13 per nm²", "note": "The clean boundary has 1.99 fΩ m² in r²SCAN. In r²SCAN and PBEsol and LAK this cell or the clean one lacks the second, refined self-consistent run, so their difference is less sure.", "r²SCAN": 0.32, "PBEsol": 0.31, "LAK": 0.37}, {"member": "Al in place of Co at the Σ3 (112)[1-10] symmetric tilt boundary of CoSi2 (fluorite), 2.89 per nm²", "note": "The clean boundary has 1.71 fΩ m² in r²SCAN. From its start at the searched site the grains slid by 0.8 Å, and neighbours' distances changed by up to 0.8 Å. So the boundary has changed its form, and the added resistance includes that. In r²SCAN and PBEsol and LAK this cell or the clean one lacks the second, refined self-consistent run, so their difference is less sure.", "r²SCAN": -0.18, "PBEsol": -0.15, "LAK": -0.19}, {"member": "Al in place of Co at the Σ5 (310)[001] symmetric tilt boundary of CoSi2 (fluorite), 1.12 per nm²", "note": "The clean boundary has 2.35 fΩ m² in r²SCAN. Few or none of the search's random starts led straight to this form, so a lower one may well exist. In r²SCAN and PBEsol and LAK this cell or the clean one lacks the second, refined self-consistent run, so their difference is less sure.", "r²SCAN": 0.15, "PBEsol": 0.15, "LAK": 0.16}, {"member": "Al in place of Co at the Σ9 (221)[1-10] symmetric tilt boundary of CoSi2 (fluorite), 2.36 per nm²", "note": "The clean boundary has 1.98 fΩ m² in r²SCAN. In r²SCAN and PBEsol and LAK this cell or the clean one lacks the second, refined self-consistent run, so their difference is less sure.", "r²SCAN": 0.0, "PBEsol": 0.03, "LAK": -0.03}, {"member": "Al in place of Cu at the (101)[010] symmetric tilt boundary of CuAl2 (θ phase), 4.34 per nm²", "note": "The clean boundary has 0.669 fΩ m² in r²SCAN. In r²SCAN the guest hardly binds to this boundary, if at all, so it wouldn't gather there. Its site lies 0.0 Å from the plane. From its start at the searched site the grains slid by 0.1 Å, and neighbours' distances changed by up to 0.8 Å. So the boundary has changed its form, and the added resistance includes that. In r²SCAN and PBEsol and LAK this cell or the clean one lacks the second, refined self-consistent run, so their difference is less sure.", "r²SCAN": 0.182, "PBEsol": 0.131, "LAK": 0.205}, {"member": "Al in place of Cu at the (112)[1-10] symmetric tilt boundary of CuAl2 (θ phase), 1.21 per nm²", "note": "The clean boundary has 0.588 fΩ m² in r²SCAN. Its disturbed atoms lie in separate layers, or spread over more than 9 Å, so it may include a fault beside the named boundary, and its values are those of the whole. Few or none of the search's random starts led straight to this form, so a lower one may well exist. In r²SCAN and PBEsol and LAK this cell or the clean one lacks the second, refined self-consistent run, so their difference is less sure.", "r²SCAN": 0.021, "PBEsol": 0.021, "LAK": 0.021}, {"member": "Al in place of Cu at the (211) twin boundary of CuAl2 (θ phase), 2.71 per nm²", "note": "The clean boundary has 0.914 fΩ m² in r²SCAN. Its disturbed atoms lie in separate layers, or spread over more than 9 Å, so it may include a fault beside the named boundary, and its values are those of the whole. In r²SCAN and PBEsol and LAK this cell or the clean one lacks the second, refined self-consistent run, so their difference is less sure.", "r²SCAN": 0.053, "PBEsol": 0.056, "LAK": 0.057}, {"member": "Al in place of Cu at the Σ5 (310)[001] symmetric tilt boundary of CuAl2 (θ phase), 2.2 per nm²", "note": "The clean boundary has 0.502 fΩ m² in r²SCAN. Its disturbed atoms lie in separate layers, or spread over more than 9 Å, so it may include a fault beside the named boundary, and its values are those of the whole. In r²SCAN the guest hardly binds to this boundary, if at all, so it wouldn't gather there. Its site lies 1.9 Å from the plane. In r²SCAN and PBEsol and LAK this cell or the clean one lacks the second, refined self-consistent run, so their difference is less sure.", "r²SCAN": 0.088, "PBEsol": 0.092, "LAK": 0.088}, {"member": "Al in place of Mo at the (112)[1-10] symmetric tilt boundary of MoSi2 (C11b), 2.44 per nm²", "note": "The clean boundary has 14.8 fΩ m² in r²SCAN. In r²SCAN and PBEsol and LAK this cell or the clean one lacks the second, refined self-consistent run, so their difference is less sure. That matters more in this crystal. In the transmission's longer slab r²SCAN leaves a force of 0.11 eV/Å on a relaxed atom. In r²SCAN, PBEsol and LAK: a crystal has few channels. ", "r²SCAN": 3.3, "PBEsol": 2.6, "LAK": 4.8}, {"member": "Al in place of Ni at the (011) twin boundary of NiSi (MnP type), 3.01 per nm²", "note": "The clean boundary has 1.84 fΩ m² in r²SCAN. In r²SCAN and PBEsol and LAK this cell or the clean one lacks the second, refined self-consistent run, so their difference is less sure.", "r²SCAN": 0.07, "PBEsol": 0.09, "LAK": 0.04}, {"member": "Al in place of Ni at the (101) twin boundary of NiSi (MnP type), 0.99 per nm²", "note": "The clean boundary has 1.67 fΩ m² in r²SCAN. Few or none of the search's random starts led straight to this form, so a lower one may well exist. In r²SCAN and PBEsol and LAK this cell or the clean one lacks the second, refined self-consistent run, so their difference is less sure.", "r²SCAN": -0.18, "PBEsol": -0.17, "LAK": -0.19}, {"member": "Al in place of Ni at the (110) twin boundary of NiSi (MnP type), 2.94 per nm²", "note": "The clean boundary has 1.17 fΩ m² in r²SCAN. From its start at the searched site the grains slid by 0.4 Å, and neighbours' distances changed by up to 0.3 Å. So the boundary has changed its form, and the added resistance includes that. In r²SCAN and PBEsol and LAK this cell or the clean one lacks the second, refined self-consistent run, so their difference is less sure.", "r²SCAN": 0.11, "PBEsol": 0.08, "LAK": 0.13}, {"member": "Al in place of Ni at the (111) twin boundary of NiSi (MnP type), 2.63 per nm²", "note": "The clean boundary has 1.55 fΩ m² in r²SCAN. From its start at the searched site the grains slid by 0.4 Å, and neighbours' distances changed by up to 0.6 Å. So the boundary has changed its form, and the added resistance includes that. In r²SCAN and PBEsol and LAK this cell or the clean one lacks the second, refined self-consistent run, so their difference is less sure.", "r²SCAN": -0.23, "PBEsol": -0.19, "LAK": -0.27}, {"member": "Al in place of Ni at the Σ3 (111)[1-10] symmetric tilt boundary of NiAl (CsCl type), 3.52 per nm²", "note": "The clean boundary has 0.7 fΩ m² in r²SCAN. In r²SCAN and PBEsol and LAK this cell or the clean one lacks the second, refined self-consistent run, so their difference is less sure.", "r²SCAN": 0.222, "PBEsol": 0.217, "LAK": 0.218}, {"member": "Al in place of Ni at the Σ3 (112)[1-10] symmetric tilt boundary of NiAl (CsCl type), 2.49 per nm²", "note": "The clean boundary has 0.291 fΩ m² in r²SCAN. In r²SCAN and PBEsol and LAK this cell or the clean one lacks the second, refined self-consistent run, so their difference is less sure.", "r²SCAN": 0.068, "PBEsol": 0.062, "LAK": 0.069}, {"member": "Al in place of Ni at the Σ5 (210)[001] symmetric tilt boundary of NiAl (CsCl type), 2.73 per nm²", "note": "The clean boundary has 0.817 fΩ m² in r²SCAN. In r²SCAN and PBEsol and LAK this cell or the clean one lacks the second, refined self-consistent run, so their difference is less sure.", "r²SCAN": 0.165, "PBEsol": 0.153, "LAK": 0.168}, {"member": "Al in place of Ni at the Σ5 (310)[001] symmetric tilt boundary of NiAl (CsCl type), 3.86 per nm²", "note": "The clean boundary has 0.575 fΩ m² in r²SCAN. From its start at the searched site the grains slid by 0.7 Å, and neighbours' distances changed by up to 0.4 Å. So the boundary has changed its form, and the added resistance includes that. In r²SCAN and PBEsol and LAK this cell or the clean one lacks the second, refined self-consistent run, so their difference is less sure.", "r²SCAN": 0.262, "PBEsol": 0.244, "LAK": 0.279}, {"member": "Al in place of Ni at the Σ7 (321)[-111] symmetric tilt boundary of NiAl (CsCl type), 3.26 per nm²", "note": "The clean boundary has 0.739 fΩ m² in r²SCAN. From its start at the searched site the grains slid by 0.6 Å, and neighbours' distances changed by up to 0.9 Å. So the boundary has changed its form, and the added resistance includes that. In r²SCAN and PBEsol and LAK this cell or the clean one lacks the second, refined self-consistent run, so their difference is less sure.", "r²SCAN": -0.007, "PBEsol": -0.014, "LAK": -0.01}, {"member": "Al in place of Ni at the Σ9 (221)[1-10] symmetric tilt boundary of NiAl (CsCl type), 4.06 per nm²", "note": "The clean boundary has 1.11 fΩ m² in r²SCAN. Few or none of the search's random starts led straight to this form, so a lower one may well exist. In r²SCAN and PBEsol and LAK this cell or the clean one lacks the second, refined self-consistent run, so their difference is less sure.", "r²SCAN": -0.06, "PBEsol": -0.05, "LAK": -0.09}, {"member": "Al in place of Ru at the Σ3 (111)[1-10] symmetric tilt boundary of RuAl (CsCl type), 3.24 per nm²", "note": "The clean boundary has 1.5 fΩ m² in r²SCAN. In r²SCAN and PBEsol and LAK this cell or the clean one lacks the second, refined self-consistent run, so their difference is less sure.", "r²SCAN": 0.78, "PBEsol": 0.66, "LAK": 0.91}, {"member": "Al in place of Ru at the Σ3 (112)[1-10] symmetric tilt boundary of RuAl (CsCl type), 2.29 per nm²", "note": "The clean boundary has 0.655 fΩ m² in r²SCAN. From its start at the searched site the grains slid by 0.4 Å, and neighbours' distances changed by up to 0.2 Å. So the boundary has changed its form, and the added resistance includes that. In r²SCAN and PBEsol and LAK this cell or the clean one lacks the second, refined self-consistent run, so their difference is less sure.", "r²SCAN": 0.512, "PBEsol": 0.514, "LAK": 0.508}, {"member": "Al in place of Ru at the Σ5 (210)[001] symmetric tilt boundary of RuAl (CsCl type), 2.51 per nm²", "note": "The clean boundary has 1.81 fΩ m² in r²SCAN. In r²SCAN and PBEsol and LAK this cell or the clean one lacks the second, refined self-consistent run, so their difference is less sure. In the transmission's longer slab r²SCAN leaves a force of 0.16 eV/Å on a relaxed atom.", "r²SCAN": 0.63, "PBEsol": 0.58, "LAK": 0.72}, {"member": "Al in place of Ru at the Σ5 (310)[001] symmetric tilt boundary of RuAl (CsCl type), 3.55 per nm²", "note": "The clean boundary has 2.39 fΩ m² in r²SCAN. In r²SCAN and PBEsol and LAK this cell or the clean one lacks the second, refined self-consistent run, so their difference is less sure. In the transmission's longer slab r²SCAN leaves a force of 0.11 eV/Å on a relaxed atom.", "r²SCAN": -0.09, "PBEsol": -0.07, "LAK": -0.11}, {"member": "Al in place of Ru at the Σ7 (321)[-111] symmetric tilt boundary of RuAl (CsCl type), 3.0 per nm²", "note": "The clean boundary has 1.12 fΩ m² in r²SCAN. In r²SCAN and PBEsol and LAK this cell or the clean one lacks the second, refined self-consistent run, so their difference is less sure.", "r²SCAN": 0.36, "PBEsol": 0.34, "LAK": 0.39}, {"member": "Al in place of Ru at the Σ9 (221)[1-10] symmetric tilt boundary of RuAl (CsCl type), 3.75 per nm²", "note": "The clean boundary has 0.85 fΩ m² in r²SCAN. In r²SCAN and PBEsol and LAK this cell or the clean one lacks the second, refined self-consistent run, so their difference is less sure.", "r²SCAN": 1.0, "PBEsol": 0.957, "LAK": 1.05}, {"member": "Al in place of Sc at the Σ11 (113)[1-10] symmetric tilt boundary of Al3Sc (L12), 1.81 per nm²", "note": "The clean boundary has 1.74 fΩ m² in r²SCAN. In r²SCAN and PBEsol and LAK this cell or the clean one lacks the second, refined self-consistent run, so their difference is less sure.", "r²SCAN": -0.27, "PBEsol": -0.27, "LAK": -0.29}, {"member": "Al in place of Sc at the Σ3 (112)[1-10] symmetric tilt boundary of Al3Sc (L12), 1.22 per nm²", "note": "The clean boundary has 1.78 fΩ m² in r²SCAN. In r²SCAN and PBEsol and LAK this cell or the clean one lacks the second, refined self-consistent run, so their difference is less sure. In the transmission's longer slab r²SCAN leaves a force of 0.10 eV/Å on a relaxed atom.", "r²SCAN": 0.02, "PBEsol": 0.05, "LAK": 0.03}, {"member": "Al in place of Sc at the Σ5 (210)[001] symmetric tilt boundary of Al3Sc (L12), 2.68 per nm²", "note": "The clean boundary has 1.54 fΩ m² in r²SCAN. In r²SCAN and PBEsol and LAK this cell or the clean one lacks the second, refined self-consistent run, so their difference is less sure.", "r²SCAN": 0.5, "PBEsol": 0.52, "LAK": 0.5}, {"member": "Al in place of Sc at the Σ5 (310)[001] symmetric tilt boundary of Al3Sc (L12), 1.89 per nm²", "note": "The clean boundary has 1.79 fΩ m² in r²SCAN. In r²SCAN and PBEsol and LAK this cell or the clean one lacks the second, refined self-consistent run, so their difference is less sure.", "r²SCAN": -0.12, "PBEsol": -0.16, "LAK": -0.09}, {"member": "Al in place of Si at the (011) twin boundary of NiSi (MnP type), 3.01 per nm²", "note": "The clean boundary has 1.84 fΩ m² in r²SCAN. In r²SCAN the guest hardly binds to this boundary, if at all, so it wouldn't gather there. Its site lies 1.0 Å from the plane. In r²SCAN and PBEsol and LAK this cell or the clean one lacks the second, refined self-consistent run, so their difference is less sure.", "r²SCAN": 0.5, "PBEsol": 0.47, "LAK": 0.5}, {"member": "Al in place of Si at the (011) twin boundary of TiSi2 (C54), 3.53 per nm²", "note": "The clean boundary has 0.827 fΩ m² in r²SCAN. In r²SCAN the guest hardly binds to this boundary, if at all, so it wouldn't gather there. Its site lies 2.0 Å from the plane. In r²SCAN and PBEsol and LAK this cell or the clean one lacks the second, refined self-consistent run, so their difference is less sure.", "r²SCAN": 0.138, "PBEsol": 0.135, "LAK": 0.125}, {"member": "Al in place of Si at the (101) twin boundary of NiSi (MnP type), 1.98 per nm²", "note": "The clean boundary has 1.67 fΩ m² in r²SCAN. Few or none of the search's random starts led straight to this form, so a lower one may well exist. In r²SCAN and PBEsol and LAK this cell or the clean one lacks the second, refined self-consistent run, so their difference is less sure.", "r²SCAN": 0.37, "PBEsol": 0.36, "LAK": 0.38}, {"member": "Al in place of Si at the (101) twin boundary of TiSi2 (C54), 2.49 per nm²", "note": "The clean boundary has 0.982 fΩ m² in r²SCAN. In r²SCAN and PBEsol and LAK this cell or the clean one lacks the second, refined self-consistent run, so their difference is less sure.", "r²SCAN": 0.0, "PBEsol": -0.003, "LAK": -0.005}, {"member": "Al in place of Si at the (110) twin boundary of NiSi (MnP type), 2.94 per nm²", "note": "The clean boundary has 1.17 fΩ m² in r²SCAN. In r²SCAN and PBEsol and LAK this cell or the clean one lacks the second, refined self-consistent run, so their difference is less sure.", "r²SCAN": 0.1, "PBEsol": 0.07, "LAK": 0.11}, {"member": "Al in place of Si at the (111) twin boundary of NiSi (MnP type), 2.63 per nm²", "note": "The clean boundary has 1.55 fΩ m² in r²SCAN. In r²SCAN the guest hardly binds to this boundary, if at all, so it wouldn't gather there. Its site lies 1.4 Å from the plane. In r²SCAN and PBEsol and LAK this cell or the clean one lacks the second, refined self-consistent run, so their difference is less sure.", "r²SCAN": 0.01, "PBEsol": 0.01, "LAK": 0.0}, {"member": "Al in place of Si at the (112)[1-10] symmetric tilt boundary of MoSi2 (C11b), 2.44 per nm²", "note": "The clean boundary has 14.8 fΩ m² in r²SCAN. In r²SCAN and PBEsol and LAK this cell or the clean one lacks the second, refined self-consistent run, so their difference is less sure. That matters more in this crystal. In the transmission's longer slab r²SCAN leaves a force of 0.11 eV/Å on a relaxed atom. In r²SCAN, PBEsol and LAK: a crystal has few channels. ", "r²SCAN": 12.7, "PBEsol": 10.5, "LAK": 16.4}, {"member": "Al in place of Si at the (113) twin boundary of TiSi2 (C54), 2.79 per nm²", "note": "The clean boundary has 1.67 fΩ m² in r²SCAN. In r²SCAN and PBEsol and LAK this cell or the clean one lacks the second, refined self-consistent run, so their difference is less sure.", "r²SCAN": 0.09, "PBEsol": 0.09, "LAK": 0.1}, {"member": "Al in place of Si at the (131) twin boundary of TiSi2 (C54), 2.74 per nm²", "note": "The clean boundary has 1.94 fΩ m² in r²SCAN. In r²SCAN and PBEsol and LAK this cell or the clean one lacks the second, refined self-consistent run, so their difference is less sure.", "r²SCAN": -0.37, "PBEsol": -0.36, "LAK": -0.36}, {"member": "Al in place of Si at the Σ11 (113)[1-10] symmetric tilt boundary of CoSi2 (fluorite), 2.13 per nm²", "note": "The clean boundary has 1.99 fΩ m² in r²SCAN. In r²SCAN and PBEsol and LAK this cell or the clean one lacks the second, refined self-consistent run, so their difference is less sure.", "r²SCAN": -0.44, "PBEsol": -0.39, "LAK": -0.48}, {"member": "Al in place of Si at the Σ3 (112)[1-10] symmetric tilt boundary of CoSi2 (fluorite), 2.89 per nm²", "note": "The clean boundary has 1.71 fΩ m² in r²SCAN. In r²SCAN and PBEsol and LAK this cell or the clean one lacks the second, refined self-consistent run, so their difference is less sure.", "r²SCAN": 0.16, "PBEsol": 0.15, "LAK": 0.18}, {"member": "Al in place of Si at the Σ5 (310)[001] symmetric tilt boundary of CoSi2 (fluorite), 1.12 per nm²", "note": "The clean boundary has 2.35 fΩ m² in r²SCAN. Few or none of the search's random starts led straight to this form, so a lower one may well exist. In r²SCAN and PBEsol and LAK this cell or the clean one lacks the second, refined self-consistent run, so their difference is less sure.", "r²SCAN": 0.0, "PBEsol": 0.0, "LAK": -0.01}, {"member": "Al in place of Si at the Σ9 (221)[1-10] symmetric tilt boundary of CoSi2 (fluorite), 2.36 per nm²", "note": "The clean boundary has 1.98 fΩ m² in r²SCAN. In r²SCAN and PBEsol and LAK this cell or the clean one lacks the second, refined self-consistent run, so their difference is less sure.", "r²SCAN": -0.22, "PBEsol": -0.21, "LAK": -0.23}, {"member": "Al in place of Ti at the (011) twin boundary of TiSi2 (C54), 3.53 per nm²", "note": "The clean boundary has 0.827 fΩ m² in r²SCAN. In r²SCAN and PBEsol and LAK this cell or the clean one lacks the second, refined self-consistent run, so their difference is less sure.", "r²SCAN": 1.16, "PBEsol": 1.2, "LAK": 1.11}, {"member": "Al in place of Ti at the (101) twin boundary of TiSi2 (C54), 2.49 per nm²", "note": "The clean boundary has 0.982 fΩ m² in r²SCAN. In r²SCAN and PBEsol and LAK this cell or the clean one lacks the second, refined self-consistent run, so their difference is less sure.", "r²SCAN": 0.353, "PBEsol": 0.404, "LAK": 0.343}, {"member": "Al in place of Ti at the (113) twin boundary of TiSi2 (C54), 2.79 per nm²", "note": "The clean boundary has 1.67 fΩ m² in r²SCAN. In r²SCAN and PBEsol and LAK this cell or the clean one lacks the second, refined self-consistent run, so their difference is less sure.", "r²SCAN": 0.39, "PBEsol": 0.4, "LAK": 0.38}, {"member": "Al in place of Ti at the (131) twin boundary of TiSi2 (C54), 2.74 per nm²", "note": "The clean boundary has 1.94 fΩ m² in r²SCAN. In r²SCAN and PBEsol and LAK this cell or the clean one lacks the second, refined self-consistent run, so their difference is less sure.", "r²SCAN": 0.09, "PBEsol": 0.1, "LAK": 0.08}], "agreement": {"margin": 0.004, "all methods": {"on_each_member's_sign": {"agree": 106, "disagree": 3, "too_close_to_tell": 4}, "on_each_pair's_order": {"agree": 5931, "disagree": 235, "too_close_to_tell": 162}}, "PBEsol against r²SCAN": {"on_each_member's_sign": {"agree": 107, "disagree": 1, "too_close_to_tell": 5}, "on_each_pair's_order": {"agree": 6071, "disagree": 88, "too_close_to_tell": 169}, "mean_difference": -0.0335, "mean_absolute_difference_as_percent_of_the_mean_size": 12.6, "mean_absolute_difference_in_changes_between_members_as_percent_of_their_mean_size": 14.9}, "LAK against r²SCAN": {"on_each_member's_sign": {"agree": 107, "disagree": 0, "too_close_to_tell": 6}, "on_each_pair's_order": {"agree": 6084, "disagree": 80, "too_close_to_tell": 164}, "mean_difference": 0.0591, "mean_absolute_difference_as_percent_of_the_mean_size": 20.4, "mean_absolute_difference_in_changes_between_members_as_percent_of_their_mean_size": 24.6}, "PBEsol+SOC against r²SCAN": {"on_each_member's_sign": {"agree": 14, "disagree": 0}, "on_each_pair's_order": {"agree": 82, "disagree": 8, "too_close_to_tell": 1}, "mean_difference": -0.0177, "mean_absolute_difference_as_percent_of_the_mean_size": 16.0, "mean_absolute_difference_in_changes_between_members_as_percent_of_their_mean_size": 36.1}}}, {"quantity": "the added resistance, in % of the clean boundary's", "methods_and_checks": [{"for": ["Al at the Σ11 (113)[1-10] symmetric tilt boundary of Cu (fcc), 3.14 per nm²", "Al at the Σ11 (332)[1-10] symmetric tilt boundary of Cu (fcc), 3.34 per nm²", "Al at the Σ13 (320)[001] symmetric tilt boundary of Cu (fcc), 4.34 per nm²", "Al at the Σ13 (431)[-111] symmetric tilt boundary of Cu (fcc), 3.07 per nm²", "Al at the Σ13 (510)[001] symmetric tilt boundary of Cu (fcc), 3.07 per nm²", "Al at the Σ17 (410)[001] symmetric tilt boundary of Cu (fcc), 3.79 per nm²", "Al at the Σ19 (331)[1-10] symmetric tilt boundary of Cu (fcc), 3.59 per nm²", "Al at the Σ27 (115)[1-10] symmetric tilt boundary of Cu (fcc), 3.01 per nm²", "Al at the Σ3 (111)[1-10] symmetric tilt boundary of Cu (fcc), 3.01 per nm²", "Al at the Σ3 (112)[1-10] symmetric tilt boundary of Cu (fcc), 3.19 per nm²", "Al at the Σ5 (001) twist boundary of Cu (fcc), 3.13 per nm²", "Al at the Σ5 (210)[001] symmetric tilt boundary of Cu (fcc), 3.5 per nm²", "Al at the Σ5 (310)[001] symmetric tilt boundary of Cu (fcc), 2.47 per nm²", "Al at the Σ7 (111) twist boundary of Cu (fcc), 2.58 per nm²", "Al at the Σ7 (321)[-111] symmetric tilt boundary of Cu (fcc), 4.18 per nm²", "Al at the Σ9 (111)/(-1-15)[1-10] asymmetric tilt boundary of Cu (fcc), 1.0 per nm²", "Al at the Σ9 (114)[1-10] symmetric tilt boundary of Cu (fcc), 3.69 per nm²", "Al at the Σ9 (221)[1-10] symmetric tilt boundary of Cu (fcc), 2.61 per nm²", "Al at the (10-11)[1-210] symmetric tilt boundary of Ru (hcp), 2.53 per nm²", "Al at the (10-12)[1-210] symmetric tilt boundary of Ru (hcp), 2.92 per nm²", "Al at the (10-13)[1-210] symmetric tilt boundary of Ru (hcp), 2.25 per nm²", "Al at the (11-21)[1-100] symmetric tilt boundary of Ru (hcp), 2.39 per nm²", "Al at the (11-22)[1-100] symmetric tilt boundary of Ru (hcp), 4.23 per nm²", "Al at the (11-23)[1-100] symmetric tilt boundary of Ru (hcp), 3.63 per nm²", "Al at the (11-24)[1-100] symmetric tilt boundary of Ru (hcp), 3.1 per nm²", "Al at the (20-21)[1-210] symmetric tilt boundary of Ru (hcp), 4.18 per nm²", "Al at the (21-31) twin boundary of Ru (hcp), 3.21 per nm²", "Al at the Σ11 (113)[1-10] symmetric tilt boundary of Mo (bcc), 3.04 per nm²", "Al at the Σ11 (113)[1-10] symmetric tilt boundary of Rh (fcc), 2.78 per nm²", "Al at the Σ11 (332)[1-10] symmetric tilt boundary of Mo (bcc), 4.3 per nm²", "Al at the Σ13 (431)[-111] symmetric tilt boundary of Mo (bcc), 3.95 per nm²", "Al at the Σ13 (510)[001] symmetric tilt boundary of Mo (bcc), 3.95 per nm²", "Al at the Σ17 (530)[001] symmetric tilt boundary of Mo (bcc), 3.46 per nm²", "Al at the Σ19 (116)[1-10] symmetric tilt boundary of Mo (bcc), 3.27 per nm²", "Al at the Σ3 (110) twist boundary of Mo (bcc), 2.37 per nm²", "Al at the Σ3 (111)[1-10] symmetric tilt boundary of Mo (bcc), 2.91 per nm²", "Al at the Σ3 (111)[1-10] symmetric tilt boundary of Rh (fcc), 3.2 per nm²", "Al at the Σ3 (112)[1-10] symmetric tilt boundary of Mo (bcc), 2.74 per nm²", "Al at the Σ3 (112)[1-10] symmetric tilt boundary of Rh (fcc), 2.83 per nm²", "Al at the Σ5 (001) twist boundary of Mo (bcc), 2.01 per nm²", "Al at the Σ5 (001) twist boundary of Rh (fcc), 2.77 per nm²", "Al at the Σ5 (210)[001] symmetric tilt boundary of Mo (bcc), 1.13 per nm²", "Al at the Σ5 (210)[001] symmetric tilt boundary of Rh (fcc), 3.1 per nm²", "Al at the Σ5 (310)[001] symmetric tilt boundary of Mo (bcc), 3.19 per nm²", "Al at the Σ5 (310)[001] symmetric tilt boundary of Rh (fcc), 4.38 per nm²", "Al at the Σ7 (0001) twist boundary of Ru (hcp), 2.26 per nm²", "Al at the Σ7 (21-30)[0001] symmetric tilt boundary of Ru (hcp), 3.28 per nm²", "Al at the Σ7 (321)[-111] symmetric tilt boundary of Mo (bcc), 2.69 per nm²", "Al at the Σ7 (321)[-111] symmetric tilt boundary of Rh (fcc), 3.7 per nm²", "Al at the Σ9 (114)[1-10] symmetric tilt boundary of Mo (bcc), 2.37 per nm²", "Al at the Σ9 (114)[1-10] symmetric tilt boundary of Rh (fcc), 3.26 per nm²", "Al at the Σ9 (221)[1-10] symmetric tilt boundary of Mo (bcc), 3.36 per nm²", "Al at the Σ9 (221)[1-10] symmetric tilt boundary of Rh (fcc), 2.31 per nm²", "Al in place of Co at the Σ11 (113)[1-10] symmetric tilt boundary of CoSi2 (fluorite), 2.13 per nm²", "Al in place of Co at the Σ3 (112)[1-10] symmetric tilt boundary of CoSi2 (fluorite), 2.89 per nm²", "Al in place of Co at the Σ5 (310)[001] symmetric tilt boundary of CoSi2 (fluorite), 1.12 per nm²", "Al in place of Co at the Σ9 (221)[1-10] symmetric tilt boundary of CoSi2 (fluorite), 2.36 per nm²", "Al in place of Cu at the (101)[010] symmetric tilt boundary of CuAl2 (θ phase), 4.34 per nm²", "Al in place of Cu at the (112)[1-10] symmetric tilt boundary of CuAl2 (θ phase), 1.21 per nm²", "Al in place of Cu at the (211) twin boundary of CuAl2 (θ phase), 2.71 per nm²", "Al in place of Cu at the Σ5 (310)[001] symmetric tilt boundary of CuAl2 (θ phase), 2.2 per nm²", "Al in place of Mo at the (112)[1-10] symmetric tilt boundary of MoSi2 (C11b), 2.44 per nm²", "Al in place of Ni at the (011) twin boundary of NiSi (MnP type), 3.01 per nm²", "Al in place of Ni at the (101) twin boundary of NiSi (MnP type), 0.99 per nm²", "Al in place of Ni at the (110) twin boundary of NiSi (MnP type), 2.94 per nm²", "Al in place of Ni at the (111) twin boundary of NiSi (MnP type), 2.63 per nm²", "Al in place of Ni at the Σ3 (111)[1-10] symmetric tilt boundary of NiAl (CsCl type), 3.52 per nm²", "Al in place of Ni at the Σ3 (112)[1-10] symmetric tilt boundary of NiAl (CsCl type), 2.49 per nm²", "Al in place of Ni at the Σ5 (210)[001] symmetric tilt boundary of NiAl (CsCl type), 2.73 per nm²", "Al in place of Ni at the Σ5 (310)[001] symmetric tilt boundary of NiAl (CsCl type), 3.86 per nm²", "Al in place of Ni at the Σ7 (321)[-111] symmetric tilt boundary of NiAl (CsCl type), 3.26 per nm²", "Al in place of Ni at the Σ9 (221)[1-10] symmetric tilt boundary of NiAl (CsCl type), 4.06 per nm²", "Al in place of Ru at the Σ3 (111)[1-10] symmetric tilt boundary of RuAl (CsCl type), 3.24 per nm²", "Al in place of Ru at the Σ3 (112)[1-10] symmetric tilt boundary of RuAl (CsCl type), 2.29 per nm²", "Al in place of Ru at the Σ5 (210)[001] symmetric tilt boundary of RuAl (CsCl type), 2.51 per nm²", "Al in place of Ru at the Σ5 (310)[001] symmetric tilt boundary of RuAl (CsCl type), 3.55 per nm²", "Al in place of Ru at the Σ7 (321)[-111] symmetric tilt boundary of RuAl (CsCl type), 3.0 per nm²", "Al in place of Ru at the Σ9 (221)[1-10] symmetric tilt boundary of RuAl (CsCl type), 3.75 per nm²", "Al in place of Sc at the Σ11 (113)[1-10] symmetric tilt boundary of Al3Sc (L12), 1.81 per nm²", "Al in place of Sc at the Σ3 (112)[1-10] symmetric tilt boundary of Al3Sc (L12), 1.22 per nm²", "Al in place of Sc at the Σ5 (210)[001] symmetric tilt boundary of Al3Sc (L12), 2.68 per nm²", "Al in place of Sc at the Σ5 (310)[001] symmetric tilt boundary of Al3Sc (L12), 1.89 per nm²", "Al in place of Si at the (011) twin boundary of NiSi (MnP type), 3.01 per nm²", "Al in place of Si at the (011) twin boundary of TiSi2 (C54), 3.53 per nm²", "Al in place of Si at the (101) twin boundary of NiSi (MnP type), 1.98 per nm²", "Al in place of Si at the (101) twin boundary of TiSi2 (C54), 2.49 per nm²", "Al in place of Si at the (110) twin boundary of NiSi (MnP type), 2.94 per nm²", "Al in place of Si at the (111) twin boundary of NiSi (MnP type), 2.63 per nm²", "Al in place of Si at the (112)[1-10] symmetric tilt boundary of MoSi2 (C11b), 2.44 per nm²", "Al in place of Si at the (113) twin boundary of TiSi2 (C54), 2.79 per nm²", "Al in place of Si at the (131) twin boundary of TiSi2 (C54), 2.74 per nm²", "Al in place of Si at the Σ11 (113)[1-10] symmetric tilt boundary of CoSi2 (fluorite), 2.13 per nm²", "Al in place of Si at the Σ3 (112)[1-10] symmetric tilt boundary of CoSi2 (fluorite), 2.89 per nm²", "Al in place of Si at the Σ5 (310)[001] symmetric tilt boundary of CoSi2 (fluorite), 1.12 per nm²", "Al in place of Si at the Σ9 (221)[1-10] symmetric tilt boundary of CoSi2 (fluorite), 2.36 per nm²", "Al in place of Ti at the (011) twin boundary of TiSi2 (C54), 3.53 per nm²", "Al in place of Ti at the (101) twin boundary of TiSi2 (C54), 2.49 per nm²", "Al in place of Ti at the (113) twin boundary of TiSi2 (C54), 2.79 per nm²", "Al in place of Ti at the (131) twin boundary of TiSi2 (C54), 2.74 per nm²"], "about": "Landauer transmission from plane-wave DFT, in r²SCAN, PBEsol and LAK (the meta-GGA of Lebeda, Aschebrock and Kümmel), across one flat, ordered boundary that r²SCAN relaxed from potentials' proposals. The resistance leaves out the perfect crystals' ballistic one. We found no usable measurement of what a known amount of an impurity adds to a boundary's resistance. On elemental metals' clean boundaries this method missed its lab check, as in earlier studies, since real polycrystals resisted up to several times as much. The guests are an ordered array, relaxed from the lowest site that a dilute search found."}, {"for": ["Al at the Σ11 (113)[1-10] symmetric tilt boundary of Ir (fcc), 2.72 per nm²", "Al at the Σ3 (111)[1-10] symmetric tilt boundary of Ir (fcc), 3.12 per nm²", "Al at the Σ3 (111)[1-10] symmetric tilt boundary of W (bcc), 2.87 per nm²", "Al at the Σ3 (112)[1-10] symmetric tilt boundary of Ir (fcc), 2.76 per nm²", "Al at the Σ3 (112)[1-10] symmetric tilt boundary of W (bcc), 2.71 per nm²", "Al at the Σ5 (001) twist boundary of Ir (fcc), 2.71 per nm²", "Al at the Σ5 (210)[001] symmetric tilt boundary of Ir (fcc), 3.03 per nm²", "Al at the Σ5 (210)[001] symmetric tilt boundary of W (bcc), 1.11 per nm²", "Al at the Σ5 (310)[001] symmetric tilt boundary of Ir (fcc), 4.28 per nm²", "Al at the Σ5 (310)[001] symmetric tilt boundary of W (bcc), 3.15 per nm²", "Al at the Σ7 (321)[-111] symmetric tilt boundary of Ir (fcc), 3.62 per nm²", "Al at the Σ9 (114)[1-10] symmetric tilt boundary of Ir (fcc), 3.19 per nm²", "Al at the Σ9 (114)[1-10] symmetric tilt boundary of W (bcc), 2.35 per nm²", "Al at the Σ9 (221)[1-10] symmetric tilt boundary of Ir (fcc), 2.25 per nm²"], "about": "Landauer transmission from plane-wave DFT, in r²SCAN, PBEsol, LAK (the meta-GGA of Lebeda, Aschebrock and Kümmel) and PBEsol+SOC (with spin–orbit coupling), across one flat, ordered boundary that r²SCAN relaxed from potentials' proposals. The resistance leaves out the perfect crystals' ballistic one. We found no usable measurement of what a known amount of an impurity adds to a boundary's resistance. On elemental metals' clean boundaries this method missed its lab check, as in earlier studies, since real polycrystals resisted up to several times as much. The guests are an ordered array, relaxed from the lowest site that a dilute search found."}], "members": [{"member": "Al at the Σ11 (113)[1-10] symmetric tilt boundary of Cu (fcc), 3.14 per nm²", "note": "The clean boundary has 0.065 fΩ m² in r²SCAN. In r²SCAN and PBEsol and LAK this cell or the clean one lacks the second, refined self-consistent run, so their difference is less sure.", "r²SCAN": 89.0, "PBEsol": 83.0, "LAK": 95.0}, {"member": "Al at the Σ11 (332)[1-10] symmetric tilt boundary of Cu (fcc), 3.34 per nm²", "note": "The clean boundary has 0.183 fΩ m² in r²SCAN. In r²SCAN and PBEsol and LAK this cell or the clean one lacks the second, refined self-consistent run, so their difference is less sure.", "r²SCAN": 18.0, "PBEsol": 16.0, "LAK": 20.0}, {"member": "Al at the Σ13 (320)[001] symmetric tilt boundary of Cu (fcc), 4.34 per nm²", "note": "The clean boundary has 0.117 fΩ m² in r²SCAN. In r²SCAN and PBEsol and LAK this cell or the clean one lacks the second, refined self-consistent run, so their difference is less sure.", "r²SCAN": 45.0, "PBEsol": 41.0, "LAK": 52.0}, {"member": "Al at the Σ13 (431)[-111] symmetric tilt boundary of Cu (fcc), 3.07 per nm²", "note": "The clean boundary has 0.141 fΩ m² in r²SCAN. In r²SCAN and PBEsol and LAK this cell or the clean one lacks the second, refined self-consistent run, so their difference is less sure.", "r²SCAN": 30.0, "PBEsol": 24.0, "LAK": 36.0}, {"member": "Al at the Σ13 (510)[001] symmetric tilt boundary of Cu (fcc), 3.07 per nm²", "note": "The clean boundary has 0.112 fΩ m² in r²SCAN. In r²SCAN and PBEsol and LAK this cell or the clean one lacks the second, refined self-consistent run, so their difference is less sure.", "r²SCAN": 42.0, "PBEsol": 35.0, "LAK": 52.0}, {"member": "Al at the Σ17 (410)[001] symmetric tilt boundary of Cu (fcc), 3.79 per nm²", "note": "The clean boundary has 0.129 fΩ m² in r²SCAN. In r²SCAN and PBEsol and LAK this cell or the clean one lacks the second, refined self-consistent run, so their difference is less sure.", "r²SCAN": 31.0, "PBEsol": 24.0, "LAK": 40.0}, {"member": "Al at the Σ19 (331)[1-10] symmetric tilt boundary of Cu (fcc), 3.59 per nm²", "note": "The clean boundary has 0.255 fΩ m² in r²SCAN. In r²SCAN and PBEsol and LAK this cell or the clean one lacks the second, refined self-consistent run, so their difference is less sure.", "r²SCAN": 32.0, "PBEsol": 30.0, "LAK": 35.0}, {"member": "Al at the Σ27 (115)[1-10] symmetric tilt boundary of Cu (fcc), 3.01 per nm²", "note": "The clean boundary has 0.121 fΩ m² in r²SCAN. The bicrystal in which it was searched was distorted even in its grains' middles, so thicker grains may have another form. In r²SCAN and PBEsol and LAK this cell or the clean one lacks the second, refined self-consistent run, so their difference is less sure. An atom moved by 0.3 Å in the last relaxation, so this form differs from the bicrystal's.", "r²SCAN": 57.0, "PBEsol": 51.0, "LAK": 63.0}, {"member": "Al at the Σ3 (111)[1-10] symmetric tilt boundary of Cu (fcc), 3.01 per nm²", "note": "The clean boundary has 0.0251 fΩ m² in r²SCAN. In r²SCAN the guest hardly binds to this boundary, if at all, so it wouldn't gather there. Its site lies 0.0 Å from the plane. In r²SCAN and PBEsol and LAK this cell or the clean one lacks the second, refined self-consistent run, so their difference is less sure.", "r²SCAN": 150.0, "PBEsol": 123.0, "LAK": 168.0}, {"member": "Al at the Σ3 (112)[1-10] symmetric tilt boundary of Cu (fcc), 3.19 per nm²", "note": "The clean boundary has 0.105 fΩ m² in r²SCAN. In r²SCAN and PBEsol and LAK this cell or the clean one lacks the second, refined self-consistent run, so their difference is less sure.", "r²SCAN": 69.0, "PBEsol": 66.0, "LAK": 74.0}, {"member": "Al at the Σ5 (001) twist boundary of Cu (fcc), 3.13 per nm²", "note": "The clean boundary has 0.158 fΩ m² in r²SCAN. In r²SCAN and PBEsol and LAK this cell or the clean one lacks the second, refined self-consistent run, so their difference is less sure.", "r²SCAN": 25.0, "PBEsol": 23.0, "LAK": 29.0}, {"member": "Al at the Σ5 (210)[001] symmetric tilt boundary of Cu (fcc), 3.5 per nm²", "note": "The clean boundary has 0.141 fΩ m² in r²SCAN. In r²SCAN and PBEsol and LAK this cell or the clean one lacks the second, refined self-consistent run, so their difference is less sure.", "r²SCAN": 15.0, "PBEsol": 11.0, "LAK": 20.0}, {"member": "Al at the Σ5 (310)[001] symmetric tilt boundary of Cu (fcc), 2.47 per nm²", "note": "The clean boundary has 0.153 fΩ m² in r²SCAN. The methods differ by more than twofold on what the guest adds, so its size is unsettled. In r²SCAN and PBEsol and LAK this cell or the clean one lacks the second, refined self-consistent run, so their difference is less sure.", "r²SCAN": -1.0, "PBEsol": -3.0, "LAK": 3.0}, {"member": "Al at the Σ7 (111) twist boundary of Cu (fcc), 2.58 per nm²", "note": "The clean boundary has 0.104 fΩ m² in r²SCAN. From its start at the searched site the grains slid by 0.1 Å, and neighbours' distances changed by up to 1.6 Å. So the boundary has changed its form, and the added resistance includes that. In r²SCAN and PBEsol and LAK this cell or the clean one lacks the second, refined self-consistent run, so their difference is less sure.", "r²SCAN": 28.0, "PBEsol": 24.0, "LAK": 32.0}, {"member": "Al at the Σ7 (321)[-111] symmetric tilt boundary of Cu (fcc), 4.18 per nm²", "note": "The clean boundary has 0.157 fΩ m² in r²SCAN. In r²SCAN and PBEsol and LAK this cell or the clean one lacks the second, refined self-consistent run, so their difference is less sure.", "r²SCAN": 29.0, "PBEsol": 22.0, "LAK": 37.0}, {"member": "Al at the Σ9 (111)/(-1-15)[1-10] asymmetric tilt boundary of Cu (fcc), 1.0 per nm²", "note": "The clean boundary has 0.143 fΩ m² in r²SCAN. A lower candidate was set aside, since its grains had distorted to their middles or its relaxation hadn't ended. In r²SCAN and PBEsol and LAK this cell or the clean one lacks the second, refined self-consistent run, so their difference is less sure.", "r²SCAN": 2.0, "PBEsol": 1.0, "LAK": 3.0}, {"member": "Al at the Σ9 (114)[1-10] symmetric tilt boundary of Cu (fcc), 3.69 per nm²", "note": "The clean boundary has 0.118 fΩ m² in r²SCAN. Few or none of the search's random starts led straight to this form, so a lower one may well exist. In r²SCAN and PBEsol and LAK this cell or the clean one lacks the second, refined self-consistent run, so their difference is less sure.", "r²SCAN": 63.0, "PBEsol": 55.0, "LAK": 69.0}, {"member": "Al at the Σ9 (221)[1-10] symmetric tilt boundary of Cu (fcc), 2.61 per nm²", "note": "The clean boundary has 0.25 fΩ m² in r²SCAN. In r²SCAN the guest hardly binds to this boundary, if at all, so it wouldn't gather there. Its site lies 1.5 Å from the plane. In r²SCAN and PBEsol and LAK this cell or the clean one lacks the second, refined self-consistent run, so their difference is less sure.", "r²SCAN": 10.0, "PBEsol": 9.0, "LAK": 12.0}, {"member": "Al at the (10-11)[1-210] symmetric tilt boundary of Ru (hcp), 2.53 per nm²", "note": "The clean boundary has 0.284 fΩ m² in r²SCAN. In r²SCAN and PBEsol and LAK this cell or the clean one lacks the second, refined self-consistent run, so their difference is less sure.", "r²SCAN": 99.0, "PBEsol": 100.0, "LAK": 97.0}, {"member": "Al at the (10-12)[1-210] symmetric tilt boundary of Ru (hcp), 2.92 per nm²", "note": "The clean boundary has 0.544 fΩ m² in r²SCAN. In r²SCAN and PBEsol and LAK this cell or the clean one lacks the second, refined self-consistent run, so their difference is less sure. In the transmission's longer slab r²SCAN leaves a force of 0.13 eV/Å on a relaxed atom.", "r²SCAN": 7.0, "PBEsol": 7.0, "LAK": 7.0}, {"member": "Al at the (10-13)[1-210] symmetric tilt boundary of Ru (hcp), 2.25 per nm²", "note": "The clean boundary has 0.319 fΩ m² in r²SCAN. In r²SCAN and PBEsol and LAK this cell or the clean one lacks the second, refined self-consistent run, so their difference is less sure. In the transmission's longer slab r²SCAN leaves a force of 0.16 eV/Å on a relaxed atom.", "r²SCAN": 50.0, "PBEsol": 50.0, "LAK": 50.0}, {"member": "Al at the (11-21)[1-100] symmetric tilt boundary of Ru (hcp), 2.39 per nm²", "note": "The clean boundary has 0.396 fΩ m² in r²SCAN. In r²SCAN and PBEsol and LAK this cell or the clean one lacks the second, refined self-consistent run, so their difference is less sure.", "r²SCAN": 35.0, "PBEsol": 35.0, "LAK": 35.0}, {"member": "Al at the (11-22)[1-100] symmetric tilt boundary of Ru (hcp), 4.23 per nm²", "note": "The clean boundary has 0.392 fΩ m² in r²SCAN. In r²SCAN and PBEsol and LAK this cell or the clean one lacks the second, refined self-consistent run, so their difference is less sure.", "r²SCAN": 60.0, "PBEsol": 60.0, "LAK": 61.0}, {"member": "Al at the (11-23)[1-100] symmetric tilt boundary of Ru (hcp), 3.63 per nm²", "note": "The clean boundary has 0.649 fΩ m² in r²SCAN. In r²SCAN and PBEsol and LAK this cell or the clean one lacks the second, refined self-consistent run, so their difference is less sure. In the transmission's longer slab r²SCAN leaves a force of 0.13 eV/Å on a relaxed atom.", "r²SCAN": 2.0, "PBEsol": 2.0, "LAK": 4.0}, {"member": "Al at the (11-24)[1-100] symmetric tilt boundary of Ru (hcp), 3.1 per nm²", "note": "The clean boundary has 0.743 fΩ m² in r²SCAN. In r²SCAN and PBEsol and LAK this cell or the clean one lacks the second, refined self-consistent run, so their difference is less sure. In the transmission's longer slab r²SCAN leaves a force of 0.17 eV/Å on a relaxed atom.", "r²SCAN": 26.0, "PBEsol": 26.0, "LAK": 26.0}, {"member": "Al at the (20-21)[1-210] symmetric tilt boundary of Ru (hcp), 4.18 per nm²", "note": "The clean boundary has 0.466 fΩ m² in r²SCAN. In r²SCAN and PBEsol and LAK this cell or the clean one lacks the second, refined self-consistent run, so their difference is less sure. In the transmission's longer slab r²SCAN leaves a force of 0.16 eV/Å on a relaxed atom.", "r²SCAN": 60.0, "PBEsol": 58.0, "LAK": 62.0}, {"member": "Al at the (21-31) twin boundary of Ru (hcp), 3.21 per nm²", "note": "The clean boundary has 0.767 fΩ m² in r²SCAN. In r²SCAN and PBEsol and LAK this cell or the clean one lacks the second, refined self-consistent run, so their difference is less sure.", "r²SCAN": 24.0, "PBEsol": 23.0, "LAK": 24.0}, {"member": "Al at the Σ11 (113)[1-10] symmetric tilt boundary of Ir (fcc), 2.72 per nm²", "note": "The clean boundary has 0.284 fΩ m² in r²SCAN. In r²SCAN and PBEsol and LAK and PBEsol+SOC this cell or the clean one lacks the second, refined self-consistent run, so their difference is less sure.", "r²SCAN": 68.0, "PBEsol": 69.0, "LAK": 67.0, "PBEsol+SOC": 57.0}, {"member": "Al at the Σ11 (113)[1-10] symmetric tilt boundary of Mo (bcc), 3.04 per nm²", "note": "The clean boundary has 0.858 fΩ m² in r²SCAN. In r²SCAN and PBEsol and LAK this cell or the clean one lacks the second, refined self-consistent run, so their difference is less sure. In the transmission's longer slab r²SCAN leaves a force of 0.17 eV/Å on a relaxed atom.", "r²SCAN": 28.0, "PBEsol": 27.0, "LAK": 29.0}, {"member": "Al at the Σ11 (113)[1-10] symmetric tilt boundary of Rh (fcc), 2.78 per nm²", "note": "The clean boundary has 0.194 fΩ m² in r²SCAN. In r²SCAN and PBEsol and LAK this cell or the clean one lacks the second, refined self-consistent run, so their difference is less sure.", "r²SCAN": 69.0, "PBEsol": 68.0, "LAK": 69.0}, {"member": "Al at the Σ11 (332)[1-10] symmetric tilt boundary of Mo (bcc), 4.3 per nm²", "note": "The clean boundary has 0.914 fΩ m² in r²SCAN. In r²SCAN and PBEsol and LAK this cell or the clean one lacks the second, refined self-consistent run, so their difference is less sure. In the transmission's longer slab r²SCAN leaves a force of 0.15 eV/Å on a relaxed atom.", "r²SCAN": -4.0, "PBEsol": -5.0, "LAK": -3.0}, {"member": "Al at the Σ13 (431)[-111] symmetric tilt boundary of Mo (bcc), 3.95 per nm²", "note": "The clean boundary has 0.811 fΩ m² in r²SCAN. In r²SCAN and PBEsol and LAK this cell or the clean one lacks the second, refined self-consistent run, so their difference is less sure. In the transmission's longer slab r²SCAN leaves a force of 0.12 eV/Å on a relaxed atom.", "r²SCAN": 34.0, "PBEsol": 35.0, "LAK": 34.0}, {"member": "Al at the Σ13 (510)[001] symmetric tilt boundary of Mo (bcc), 3.95 per nm²", "note": "The clean boundary has 0.588 fΩ m² in r²SCAN. From its start at the searched site the grains slid by 0.4 Å, and neighbours' distances changed by up to 0.3 Å. So the boundary has changed its form, and the added resistance includes that. In r²SCAN and PBEsol and LAK this cell or the clean one lacks the second, refined self-consistent run, so their difference is less sure.", "r²SCAN": 67.0, "PBEsol": 67.0, "LAK": 67.0}, {"member": "Al at the Σ17 (530)[001] symmetric tilt boundary of Mo (bcc), 3.46 per nm²", "note": "The clean boundary has 0.861 fΩ m² in r²SCAN. In r²SCAN and PBEsol and LAK this cell or the clean one lacks the second, refined self-consistent run, so their difference is less sure.", "r²SCAN": 30.0, "PBEsol": 31.0, "LAK": 27.0}, {"member": "Al at the Σ19 (116)[1-10] symmetric tilt boundary of Mo (bcc), 3.27 per nm²", "note": "The clean boundary has 0.851 fΩ m² in r²SCAN. In r²SCAN and PBEsol and LAK this cell or the clean one lacks the second, refined self-consistent run, so their difference is less sure.", "r²SCAN": 6.0, "PBEsol": 6.0, "LAK": 5.0}, {"member": "Al at the Σ3 (110) twist boundary of Mo (bcc), 2.37 per nm²", "note": "The clean boundary has 0.76 fΩ m² in r²SCAN. In r²SCAN the guest hardly binds to this boundary, if at all, so it wouldn't gather there. Its site lies 1.2 Å from the plane. In r²SCAN and PBEsol and LAK this cell or the clean one lacks the second, refined self-consistent run, so their difference is less sure.", "r²SCAN": 25.0, "PBEsol": 22.0, "LAK": 27.0}, {"member": "Al at the Σ3 (111)[1-10] symmetric tilt boundary of Ir (fcc), 3.12 per nm²", "note": "The clean boundary has 0.0979 fΩ m² in r²SCAN. In r²SCAN and PBEsol and LAK and PBEsol+SOC this cell or the clean one lacks the second, refined self-consistent run, so their difference is less sure.", "r²SCAN": 289.0, "PBEsol": 288.0, "LAK": 294.0, "PBEsol+SOC": 202.0}, {"member": "Al at the Σ3 (111)[1-10] symmetric tilt boundary of Mo (bcc), 2.91 per nm²", "note": "The clean boundary has 0.787 fΩ m² in r²SCAN. In r²SCAN and PBEsol and LAK this cell or the clean one lacks the second, refined self-consistent run, so their difference is less sure.", "r²SCAN": 17.0, "PBEsol": 14.0, "LAK": 23.0}, {"member": "Al at the Σ3 (111)[1-10] symmetric tilt boundary of Rh (fcc), 3.2 per nm²", "note": "The clean boundary has 0.0737 fΩ m² in r²SCAN. In r²SCAN and PBEsol and LAK this cell or the clean one lacks the second, refined self-consistent run, so their difference is less sure.", "r²SCAN": 310.0, "PBEsol": 293.0, "LAK": 344.0}, {"member": "Al at the Σ3 (111)[1-10] symmetric tilt boundary of W (bcc), 2.87 per nm²", "note": "The clean boundary has 1.47 fΩ m² in r²SCAN. The methods differ by more than twofold on what the guest adds, so its size is unsettled. In r²SCAN and PBEsol and LAK and PBEsol+SOC this cell or the clean one lacks the second, refined self-consistent run, so their difference is less sure.", "r²SCAN": 27.0, "PBEsol": 18.0, "LAK": 39.0, "PBEsol+SOC": 30.0}, {"member": "Al at the Σ3 (112)[1-10] symmetric tilt boundary of Ir (fcc), 2.76 per nm²", "note": "The clean boundary has 0.575 fΩ m² in r²SCAN. In r²SCAN and PBEsol and LAK and PBEsol+SOC this cell or the clean one lacks the second, refined self-consistent run, so their difference is less sure.", "r²SCAN": 26.0, "PBEsol": 26.0, "LAK": 26.0, "PBEsol+SOC": 21.0}, {"member": "Al at the Σ3 (112)[1-10] symmetric tilt boundary of Mo (bcc), 2.74 per nm²", "note": "The clean boundary has 0.66 fΩ m² in r²SCAN. In r²SCAN the guest hardly binds to this boundary, if at all, so it wouldn't gather there. Its site lies 1.4 Å from the plane. In r²SCAN and PBEsol and LAK this cell or the clean one lacks the second, refined self-consistent run, so their difference is less sure. In the transmission's longer slab r²SCAN leaves a force of 0.13 eV/Å on a relaxed atom.", "r²SCAN": 33.0, "PBEsol": 31.0, "LAK": 36.0}, {"member": "Al at the Σ3 (112)[1-10] symmetric tilt boundary of Rh (fcc), 2.83 per nm²", "note": "The clean boundary has 0.368 fΩ m² in r²SCAN. In r²SCAN and PBEsol and LAK this cell or the clean one lacks the second, refined self-consistent run, so their difference is less sure.", "r²SCAN": 33.0, "PBEsol": 30.0, "LAK": 35.0}, {"member": "Al at the Σ3 (112)[1-10] symmetric tilt boundary of W (bcc), 2.71 per nm²", "note": "The clean boundary has 0.996 fΩ m² in r²SCAN. In r²SCAN and PBEsol and LAK and PBEsol+SOC this cell or the clean one lacks the second, refined self-consistent run, so their difference is less sure. In the transmission's longer slab r²SCAN leaves a force of 0.12 eV/Å on a relaxed atom.", "r²SCAN": 48.0, "PBEsol": 39.0, "LAK": 64.0, "PBEsol+SOC": 34.0}, {"member": "Al at the Σ5 (001) twist boundary of Ir (fcc), 2.71 per nm²", "note": "The clean boundary has 0.604 fΩ m² in r²SCAN. In r²SCAN and PBEsol and LAK and PBEsol+SOC this cell or the clean one lacks the second, refined self-consistent run, so their difference is less sure.", "r²SCAN": 22.0, "PBEsol": 20.0, "LAK": 24.0, "PBEsol+SOC": 19.0}, {"member": "Al at the Σ5 (001) twist boundary of Mo (bcc), 2.01 per nm²", "note": "The clean boundary has 1.12 fΩ m² in r²SCAN. In r²SCAN and PBEsol and LAK this cell or the clean one lacks the second, refined self-consistent run, so their difference is less sure. In the transmission's longer slab r²SCAN leaves a force of 0.12 eV/Å on a relaxed atom.", "r²SCAN": 7.0, "PBEsol": 5.0, "LAK": 8.0}, {"member": "Al at the Σ5 (001) twist boundary of Rh (fcc), 2.77 per nm²", "note": "The clean boundary has 0.398 fΩ m² in r²SCAN. In r²SCAN and PBEsol and LAK this cell or the clean one lacks the second, refined self-consistent run, so their difference is less sure.", "r²SCAN": 28.0, "PBEsol": 25.0, "LAK": 31.0}, {"member": "Al at the Σ5 (210)[001] symmetric tilt boundary of Ir (fcc), 3.03 per nm²", "note": "The clean boundary has 0.456 fΩ m² in r²SCAN. In r²SCAN and PBEsol and LAK and PBEsol+SOC this cell or the clean one lacks the second, refined self-consistent run, so their difference is less sure.", "r²SCAN": 73.0, "PBEsol": 71.0, "LAK": 73.0, "PBEsol+SOC": 59.0}, {"member": "Al at the Σ5 (210)[001] symmetric tilt boundary of Mo (bcc), 1.13 per nm²", "note": "The clean boundary has 0.946 fΩ m² in r²SCAN. In r²SCAN and PBEsol and LAK this cell or the clean one lacks the second, refined self-consistent run, so their difference is less sure.", "r²SCAN": 2.0, "PBEsol": 1.0, "LAK": 4.0}, {"member": "Al at the Σ5 (210)[001] symmetric tilt boundary of Rh (fcc), 3.1 per nm²", "note": "The clean boundary has 0.309 fΩ m² in r²SCAN. In r²SCAN and PBEsol and LAK this cell or the clean one lacks the second, refined self-consistent run, so their difference is less sure. In the transmission's longer slab r²SCAN leaves a force of 0.11 eV/Å on a relaxed atom.", "r²SCAN": 70.0, "PBEsol": 68.0, "LAK": 69.0}, {"member": "Al at the Σ5 (210)[001] symmetric tilt boundary of W (bcc), 1.11 per nm²", "note": "The clean boundary has 1.41 fΩ m² in r²SCAN. In r²SCAN and PBEsol and LAK and PBEsol+SOC this cell or the clean one lacks the second, refined self-consistent run, so their difference is less sure. In the transmission's longer slab r²SCAN leaves a force of 0.14 eV/Å on a relaxed atom.", "r²SCAN": 10.0, "PBEsol": 9.0, "LAK": 10.0, "PBEsol+SOC": 5.0}, {"member": "Al at the Σ5 (310)[001] symmetric tilt boundary of Ir (fcc), 4.28 per nm²", "note": "The clean boundary has 0.789 fΩ m² in r²SCAN. In r²SCAN and PBEsol and LAK and PBEsol+SOC this cell or the clean one lacks the second, refined self-consistent run, so their difference is less sure. In the transmission's longer slab r²SCAN leaves a force of 0.11 eV/Å on a relaxed atom.", "r²SCAN": 36.0, "PBEsol": 31.0, "LAK": 38.0, "PBEsol+SOC": 24.0}, {"member": "Al at the Σ5 (310)[001] symmetric tilt boundary of Mo (bcc), 3.19 per nm²", "note": "The clean boundary has 0.668 fΩ m² in r²SCAN. In r²SCAN and PBEsol and LAK this cell or the clean one lacks the second, refined self-consistent run, so their difference is less sure.", "r²SCAN": 49.0, "PBEsol": 50.0, "LAK": 49.0}, {"member": "Al at the Σ5 (310)[001] symmetric tilt boundary of Rh (fcc), 4.38 per nm²", "note": "The clean boundary has 0.525 fΩ m² in r²SCAN. In r²SCAN and PBEsol and LAK this cell or the clean one lacks the second, refined self-consistent run, so their difference is less sure. In the transmission's longer slab r²SCAN leaves a force of 0.12 eV/Å on a relaxed atom.", "r²SCAN": 39.0, "PBEsol": 36.0, "LAK": 42.0}, {"member": "Al at the Σ5 (310)[001] symmetric tilt boundary of W (bcc), 3.15 per nm²", "note": "The clean boundary has 1.13 fΩ m² in r²SCAN. In r²SCAN and PBEsol and LAK and PBEsol+SOC this cell or the clean one lacks the second, refined self-consistent run, so their difference is less sure.", "r²SCAN": 32.0, "PBEsol": 33.0, "LAK": 38.0, "PBEsol+SOC": 37.0}, {"member": "Al at the Σ7 (0001) twist boundary of Ru (hcp), 2.26 per nm²", "note": "The clean boundary has 0.627 fΩ m² in r²SCAN. In r²SCAN and PBEsol and LAK this cell or the clean one lacks the second, refined self-consistent run, so their difference is less sure.", "r²SCAN": 27.0, "PBEsol": 27.0, "LAK": 27.0}, {"member": "Al at the Σ7 (21-30)[0001] symmetric tilt boundary of Ru (hcp), 3.28 per nm²", "note": "The clean boundary has 0.576 fΩ m² in r²SCAN. In r²SCAN and PBEsol and LAK this cell or the clean one lacks the second, refined self-consistent run, so their difference is less sure.", "r²SCAN": 34.0, "PBEsol": 32.0, "LAK": 36.0}, {"member": "Al at the Σ7 (321)[-111] symmetric tilt boundary of Ir (fcc), 3.62 per nm²", "note": "The clean boundary has 0.755 fΩ m² in r²SCAN. From its start at the searched site the grains slid by 0.4 Å, and neighbours' distances changed by up to 0.2 Å. So the boundary has changed its form, and the added resistance includes that. In r²SCAN and PBEsol and LAK and PBEsol+SOC this cell or the clean one lacks the second, refined self-consistent run, so their difference is less sure.", "r²SCAN": 13.0, "PBEsol": 14.0, "LAK": 10.0, "PBEsol+SOC": 15.0}, {"member": "Al at the Σ7 (321)[-111] symmetric tilt boundary of Mo (bcc), 2.69 per nm²", "note": "The clean boundary has 0.767 fΩ m² in r²SCAN. In r²SCAN and PBEsol and LAK this cell or the clean one lacks the second, refined self-consistent run, so their difference is less sure. In the transmission's longer slab r²SCAN leaves a force of 0.12 eV/Å on a relaxed atom.", "r²SCAN": 40.0, "PBEsol": 38.0, "LAK": 44.0}, {"member": "Al at the Σ7 (321)[-111] symmetric tilt boundary of Rh (fcc), 3.7 per nm²", "note": "The clean boundary has 0.503 fΩ m² in r²SCAN. From its start at the searched site the grains slid by 1.0 Å, and neighbours' distances changed by up to 0.9 Å. So the boundary has changed its form, and the added resistance includes that. In r²SCAN and PBEsol and LAK this cell or the clean one lacks the second, refined self-consistent run, so their difference is less sure.", "r²SCAN": -2.0, "PBEsol": -1.0, "LAK": -1.0}, {"member": "Al at the Σ9 (114)[1-10] symmetric tilt boundary of Ir (fcc), 3.19 per nm²", "note": "The clean boundary has 0.55 fΩ m² in r²SCAN. Few or none of the search's random starts led straight to this form, so a lower one may well exist. In r²SCAN and PBEsol and LAK and PBEsol+SOC this cell or the clean one lacks the second, refined self-consistent run, so their difference is less sure.", "r²SCAN": 19.0, "PBEsol": 18.0, "LAK": 21.0, "PBEsol+SOC": 18.0}, {"member": "Al at the Σ9 (114)[1-10] symmetric tilt boundary of Mo (bcc), 2.37 per nm²", "note": "The clean boundary has 0.891 fΩ m² in r²SCAN. In r²SCAN and PBEsol and LAK this cell or the clean one lacks the second, refined self-consistent run, so their difference is less sure.", "r²SCAN": -1.0, "PBEsol": 1.0, "LAK": -3.0}, {"member": "Al at the Σ9 (114)[1-10] symmetric tilt boundary of Rh (fcc), 3.26 per nm²", "note": "The clean boundary has 0.41 fΩ m² in r²SCAN. In r²SCAN and PBEsol and LAK this cell or the clean one lacks the second, refined self-consistent run, so their difference is less sure.", "r²SCAN": 11.0, "PBEsol": 11.0, "LAK": 11.0}, {"member": "Al at the Σ9 (114)[1-10] symmetric tilt boundary of W (bcc), 2.35 per nm²", "note": "The clean boundary has 1.32 fΩ m² in r²SCAN. The methods differ by more than twofold on what the guest adds, so its size is unsettled. In r²SCAN and PBEsol and LAK and PBEsol+SOC this cell or the clean one lacks the second, refined self-consistent run, so their difference is less sure. In the transmission's longer slab r²SCAN leaves a force of 0.11 eV/Å on a relaxed atom.", "r²SCAN": 7.0, "PBEsol": 7.0, "LAK": 10.0, "PBEsol+SOC": 2.0}, {"member": "Al at the Σ9 (221)[1-10] symmetric tilt boundary of Ir (fcc), 2.25 per nm²", "note": "The clean boundary has 0.634 fΩ m² in r²SCAN. In r²SCAN and PBEsol and LAK and PBEsol+SOC this cell or the clean one lacks the second, refined self-consistent run, so their difference is less sure.", "r²SCAN": 29.0, "PBEsol": 29.0, "LAK": 29.0, "PBEsol+SOC": 26.0}, {"member": "Al at the Σ9 (221)[1-10] symmetric tilt boundary of Mo (bcc), 3.36 per nm²", "note": "The clean boundary has 0.894 fΩ m² in r²SCAN. In r²SCAN and PBEsol and LAK this cell or the clean one lacks the second, refined self-consistent run, so their difference is less sure. In the transmission's longer slab r²SCAN leaves a force of 0.11 eV/Å on a relaxed atom.", "r²SCAN": 27.0, "PBEsol": 23.0, "LAK": 33.0}, {"member": "Al at the Σ9 (221)[1-10] symmetric tilt boundary of Rh (fcc), 2.31 per nm²", "note": "The clean boundary has 0.404 fΩ m² in r²SCAN. In r²SCAN and PBEsol and LAK this cell or the clean one lacks the second, refined self-consistent run, so their difference is less sure. In the transmission's longer slab r²SCAN leaves a force of 0.10 eV/Å on a relaxed atom.", "r²SCAN": 31.0, "PBEsol": 30.0, "LAK": 30.0}, {"member": "Al in place of Co at the Σ11 (113)[1-10] symmetric tilt boundary of CoSi2 (fluorite), 2.13 per nm²", "note": "The clean boundary has 1.99 fΩ m² in r²SCAN. In r²SCAN and PBEsol and LAK this cell or the clean one lacks the second, refined self-consistent run, so their difference is less sure.", "r²SCAN": 16.0, "PBEsol": 17.0, "LAK": 18.0}, {"member": "Al in place of Co at the Σ3 (112)[1-10] symmetric tilt boundary of CoSi2 (fluorite), 2.89 per nm²", "note": "The clean boundary has 1.71 fΩ m² in r²SCAN. From its start at the searched site the grains slid by 0.8 Å, and neighbours' distances changed by up to 0.8 Å. So the boundary has changed its form, and the added resistance includes that. In r²SCAN and PBEsol and LAK this cell or the clean one lacks the second, refined self-consistent run, so their difference is less sure.", "r²SCAN": -10.0, "PBEsol": -9.0, "LAK": -11.0}, {"member": "Al in place of Co at the Σ5 (310)[001] symmetric tilt boundary of CoSi2 (fluorite), 1.12 per nm²", "note": "The clean boundary has 2.35 fΩ m² in r²SCAN. Few or none of the search's random starts led straight to this form, so a lower one may well exist. In r²SCAN and PBEsol and LAK this cell or the clean one lacks the second, refined self-consistent run, so their difference is less sure.", "r²SCAN": 7.0, "PBEsol": 7.0, "LAK": 6.0}, {"member": "Al in place of Co at the Σ9 (221)[1-10] symmetric tilt boundary of CoSi2 (fluorite), 2.36 per nm²", "note": "The clean boundary has 1.98 fΩ m² in r²SCAN. In r²SCAN and PBEsol and LAK this cell or the clean one lacks the second, refined self-consistent run, so their difference is less sure.", "r²SCAN": 0.0, "PBEsol": 2.0, "LAK": -1.0}, {"member": "Al in place of Cu at the (101)[010] symmetric tilt boundary of CuAl2 (θ phase), 4.34 per nm²", "note": "The clean boundary has 0.669 fΩ m² in r²SCAN. In r²SCAN the guest hardly binds to this boundary, if at all, so it wouldn't gather there. Its site lies 0.0 Å from the plane. From its start at the searched site the grains slid by 0.1 Å, and neighbours' distances changed by up to 0.8 Å. So the boundary has changed its form, and the added resistance includes that. In r²SCAN and PBEsol and LAK this cell or the clean one lacks the second, refined self-consistent run, so their difference is less sure.", "r²SCAN": 27.0, "PBEsol": 21.0, "LAK": 30.0}, {"member": "Al in place of Cu at the (112)[1-10] symmetric tilt boundary of CuAl2 (θ phase), 1.21 per nm²", "note": "The clean boundary has 0.588 fΩ m² in r²SCAN. Its disturbed atoms lie in separate layers, or spread over more than 9 Å, so it may include a fault beside the named boundary, and its values are those of the whole. Few or none of the search's random starts led straight to this form, so a lower one may well exist. In r²SCAN and PBEsol and LAK this cell or the clean one lacks the second, refined self-consistent run, so their difference is less sure.", "r²SCAN": 4.0, "PBEsol": 4.0, "LAK": 3.0}, {"member": "Al in place of Cu at the (211) twin boundary of CuAl2 (θ phase), 2.71 per nm²", "note": "The clean boundary has 0.914 fΩ m² in r²SCAN. Its disturbed atoms lie in separate layers, or spread over more than 9 Å, so it may include a fault beside the named boundary, and its values are those of the whole. In r²SCAN and PBEsol and LAK this cell or the clean one lacks the second, refined self-consistent run, so their difference is less sure.", "r²SCAN": 6.0, "PBEsol": 7.0, "LAK": 6.0}, {"member": "Al in place of Cu at the Σ5 (310)[001] symmetric tilt boundary of CuAl2 (θ phase), 2.2 per nm²", "note": "The clean boundary has 0.502 fΩ m² in r²SCAN. Its disturbed atoms lie in separate layers, or spread over more than 9 Å, so it may include a fault beside the named boundary, and its values are those of the whole. In r²SCAN the guest hardly binds to this boundary, if at all, so it wouldn't gather there. Its site lies 1.9 Å from the plane. In r²SCAN and PBEsol and LAK this cell or the clean one lacks the second, refined self-consistent run, so their difference is less sure.", "r²SCAN": 17.0, "PBEsol": 21.0, "LAK": 17.0}, {"member": "Al in place of Mo at the (112)[1-10] symmetric tilt boundary of MoSi2 (C11b), 2.44 per nm²", "note": "The clean boundary has 14.8 fΩ m² in r²SCAN. In r²SCAN and PBEsol and LAK this cell or the clean one lacks the second, refined self-consistent run, so their difference is less sure. That matters more in this crystal. In the transmission's longer slab r²SCAN leaves a force of 0.11 eV/Å on a relaxed atom. In r²SCAN, PBEsol and LAK: a crystal has few channels. ", "r²SCAN": 22.0, "PBEsol": 19.0, "LAK": 29.0}, {"member": "Al in place of Ni at the (011) twin boundary of NiSi (MnP type), 3.01 per nm²", "note": "The clean boundary has 1.84 fΩ m² in r²SCAN. In r²SCAN and PBEsol and LAK this cell or the clean one lacks the second, refined self-consistent run, so their difference is less sure.", "r²SCAN": 4.0, "PBEsol": 5.0, "LAK": 2.0}, {"member": "Al in place of Ni at the (101) twin boundary of NiSi (MnP type), 0.99 per nm²", "note": "The clean boundary has 1.67 fΩ m² in r²SCAN. Few or none of the search's random starts led straight to this form, so a lower one may well exist. In r²SCAN and PBEsol and LAK this cell or the clean one lacks the second, refined self-consistent run, so their difference is less sure.", "r²SCAN": -11.0, "PBEsol": -11.0, "LAK": -11.0}, {"member": "Al in place of Ni at the (110) twin boundary of NiSi (MnP type), 2.94 per nm²", "note": "The clean boundary has 1.17 fΩ m² in r²SCAN. From its start at the searched site the grains slid by 0.4 Å, and neighbours' distances changed by up to 0.3 Å. So the boundary has changed its form, and the added resistance includes that. In r²SCAN and PBEsol and LAK this cell or the clean one lacks the second, refined self-consistent run, so their difference is less sure.", "r²SCAN": 10.0, "PBEsol": 7.0, "LAK": 11.0}, {"member": "Al in place of Ni at the (111) twin boundary of NiSi (MnP type), 2.63 per nm²", "note": "The clean boundary has 1.55 fΩ m² in r²SCAN. From its start at the searched site the grains slid by 0.4 Å, and neighbours' distances changed by up to 0.6 Å. So the boundary has changed its form, and the added resistance includes that. In r²SCAN and PBEsol and LAK this cell or the clean one lacks the second, refined self-consistent run, so their difference is less sure.", "r²SCAN": -15.0, "PBEsol": -13.0, "LAK": -17.0}, {"member": "Al in place of Ni at the Σ3 (111)[1-10] symmetric tilt boundary of NiAl (CsCl type), 3.52 per nm²", "note": "The clean boundary has 0.7 fΩ m² in r²SCAN. In r²SCAN and PBEsol and LAK this cell or the clean one lacks the second, refined self-consistent run, so their difference is less sure.", "r²SCAN": 32.0, "PBEsol": 32.0, "LAK": 30.0}, {"member": "Al in place of Ni at the Σ3 (112)[1-10] symmetric tilt boundary of NiAl (CsCl type), 2.49 per nm²", "note": "The clean boundary has 0.291 fΩ m² in r²SCAN. In r²SCAN and PBEsol and LAK this cell or the clean one lacks the second, refined self-consistent run, so their difference is less sure.", "r²SCAN": 23.0, "PBEsol": 22.0, "LAK": 23.0}, {"member": "Al in place of Ni at the Σ5 (210)[001] symmetric tilt boundary of NiAl (CsCl type), 2.73 per nm²", "note": "The clean boundary has 0.817 fΩ m² in r²SCAN. In r²SCAN and PBEsol and LAK this cell or the clean one lacks the second, refined self-consistent run, so their difference is less sure.", "r²SCAN": 20.0, "PBEsol": 20.0, "LAK": 20.0}, {"member": "Al in place of Ni at the Σ5 (310)[001] symmetric tilt boundary of NiAl (CsCl type), 3.86 per nm²", "note": "The clean boundary has 0.575 fΩ m² in r²SCAN. From its start at the searched site the grains slid by 0.7 Å, and neighbours' distances changed by up to 0.4 Å. So the boundary has changed its form, and the added resistance includes that. In r²SCAN and PBEsol and LAK this cell or the clean one lacks the second, refined self-consistent run, so their difference is less sure.", "r²SCAN": 46.0, "PBEsol": 44.0, "LAK": 47.0}, {"member": "Al in place of Ni at the Σ7 (321)[-111] symmetric tilt boundary of NiAl (CsCl type), 3.26 per nm²", "note": "The clean boundary has 0.739 fΩ m² in r²SCAN. From its start at the searched site the grains slid by 0.6 Å, and neighbours' distances changed by up to 0.9 Å. So the boundary has changed its form, and the added resistance includes that. In r²SCAN and PBEsol and LAK this cell or the clean one lacks the second, refined self-consistent run, so their difference is less sure.", "r²SCAN": -1.0, "PBEsol": -2.0, "LAK": -1.0}, {"member": "Al in place of Ni at the Σ9 (221)[1-10] symmetric tilt boundary of NiAl (CsCl type), 4.06 per nm²", "note": "The clean boundary has 1.11 fΩ m² in r²SCAN. Few or none of the search's random starts led straight to this form, so a lower one may well exist. In r²SCAN and PBEsol and LAK this cell or the clean one lacks the second, refined self-consistent run, so their difference is less sure.", "r²SCAN": -5.0, "PBEsol": -5.0, "LAK": -7.0}, {"member": "Al in place of Ru at the Σ3 (111)[1-10] symmetric tilt boundary of RuAl (CsCl type), 3.24 per nm²", "note": "The clean boundary has 1.5 fΩ m² in r²SCAN. In r²SCAN and PBEsol and LAK this cell or the clean one lacks the second, refined self-consistent run, so their difference is less sure.", "r²SCAN": 52.0, "PBEsol": 44.0, "LAK": 59.0}, {"member": "Al in place of Ru at the Σ3 (112)[1-10] symmetric tilt boundary of RuAl (CsCl type), 2.29 per nm²", "note": "The clean boundary has 0.655 fΩ m² in r²SCAN. From its start at the searched site the grains slid by 0.4 Å, and neighbours' distances changed by up to 0.2 Å. So the boundary has changed its form, and the added resistance includes that. In r²SCAN and PBEsol and LAK this cell or the clean one lacks the second, refined self-consistent run, so their difference is less sure.", "r²SCAN": 78.0, "PBEsol": 83.0, "LAK": 73.0}, {"member": "Al in place of Ru at the Σ5 (210)[001] symmetric tilt boundary of RuAl (CsCl type), 2.51 per nm²", "note": "The clean boundary has 1.81 fΩ m² in r²SCAN. In r²SCAN and PBEsol and LAK this cell or the clean one lacks the second, refined self-consistent run, so their difference is less sure. In the transmission's longer slab r²SCAN leaves a force of 0.16 eV/Å on a relaxed atom.", "r²SCAN": 35.0, "PBEsol": 34.0, "LAK": 37.0}, {"member": "Al in place of Ru at the Σ5 (310)[001] symmetric tilt boundary of RuAl (CsCl type), 3.55 per nm²", "note": "The clean boundary has 2.39 fΩ m² in r²SCAN. In r²SCAN and PBEsol and LAK this cell or the clean one lacks the second, refined self-consistent run, so their difference is less sure. In the transmission's longer slab r²SCAN leaves a force of 0.11 eV/Å on a relaxed atom.", "r²SCAN": -4.0, "PBEsol": -3.0, "LAK": -4.0}, {"member": "Al in place of Ru at the Σ7 (321)[-111] symmetric tilt boundary of RuAl (CsCl type), 3.0 per nm²", "note": "The clean boundary has 1.12 fΩ m² in r²SCAN. In r²SCAN and PBEsol and LAK this cell or the clean one lacks the second, refined self-consistent run, so their difference is less sure.", "r²SCAN": 33.0, "PBEsol": 32.0, "LAK": 33.0}, {"member": "Al in place of Ru at the Σ9 (221)[1-10] symmetric tilt boundary of RuAl (CsCl type), 3.75 per nm²", "note": "The clean boundary has 0.85 fΩ m² in r²SCAN. In r²SCAN and PBEsol and LAK this cell or the clean one lacks the second, refined self-consistent run, so their difference is less sure.", "r²SCAN": 118.0, "PBEsol": 117.0, "LAK": 116.0}, {"member": "Al in place of Sc at the Σ11 (113)[1-10] symmetric tilt boundary of Al3Sc (L12), 1.81 per nm²", "note": "The clean boundary has 1.74 fΩ m² in r²SCAN. In r²SCAN and PBEsol and LAK this cell or the clean one lacks the second, refined self-consistent run, so their difference is less sure.", "r²SCAN": -16.0, "PBEsol": -16.0, "LAK": -16.0}, {"member": "Al in place of Sc at the Σ3 (112)[1-10] symmetric tilt boundary of Al3Sc (L12), 1.22 per nm²", "note": "The clean boundary has 1.78 fΩ m² in r²SCAN. In r²SCAN and PBEsol and LAK this cell or the clean one lacks the second, refined self-consistent run, so their difference is less sure. In the transmission's longer slab r²SCAN leaves a force of 0.10 eV/Å on a relaxed atom.", "r²SCAN": 1.0, "PBEsol": 3.0, "LAK": 1.0}, {"member": "Al in place of Sc at the Σ5 (210)[001] symmetric tilt boundary of Al3Sc (L12), 2.68 per nm²", "note": "The clean boundary has 1.54 fΩ m² in r²SCAN. In r²SCAN and PBEsol and LAK this cell or the clean one lacks the second, refined self-consistent run, so their difference is less sure.", "r²SCAN": 33.0, "PBEsol": 35.0, "LAK": 32.0}, {"member": "Al in place of Sc at the Σ5 (310)[001] symmetric tilt boundary of Al3Sc (L12), 1.89 per nm²", "note": "The clean boundary has 1.79 fΩ m² in r²SCAN. In r²SCAN and PBEsol and LAK this cell or the clean one lacks the second, refined self-consistent run, so their difference is less sure.", "r²SCAN": -6.0, "PBEsol": -9.0, "LAK": -5.0}, {"member": "Al in place of Si at the (011) twin boundary of NiSi (MnP type), 3.01 per nm²", "note": "The clean boundary has 1.84 fΩ m² in r²SCAN. In r²SCAN the guest hardly binds to this boundary, if at all, so it wouldn't gather there. Its site lies 1.0 Å from the plane. In r²SCAN and PBEsol and LAK this cell or the clean one lacks the second, refined self-consistent run, so their difference is less sure.", "r²SCAN": 27.0, "PBEsol": 26.0, "LAK": 27.0}, {"member": "Al in place of Si at the (011) twin boundary of TiSi2 (C54), 3.53 per nm²", "note": "The clean boundary has 0.827 fΩ m² in r²SCAN. In r²SCAN the guest hardly binds to this boundary, if at all, so it wouldn't gather there. Its site lies 2.0 Å from the plane. In r²SCAN and PBEsol and LAK this cell or the clean one lacks the second, refined self-consistent run, so their difference is less sure.", "r²SCAN": 17.0, "PBEsol": 17.0, "LAK": 15.0}, {"member": "Al in place of Si at the (101) twin boundary of NiSi (MnP type), 1.98 per nm²", "note": "The clean boundary has 1.67 fΩ m² in r²SCAN. Few or none of the search's random starts led straight to this form, so a lower one may well exist. In r²SCAN and PBEsol and LAK this cell or the clean one lacks the second, refined self-consistent run, so their difference is less sure.", "r²SCAN": 22.0, "PBEsol": 22.0, "LAK": 22.0}, {"member": "Al in place of Si at the (101) twin boundary of TiSi2 (C54), 2.49 per nm²", "note": "The clean boundary has 0.982 fΩ m² in r²SCAN. In r²SCAN and PBEsol and LAK this cell or the clean one lacks the second, refined self-consistent run, so their difference is less sure.", "r²SCAN": 0.0, "PBEsol": 0.0, "LAK": -1.0}, {"member": "Al in place of Si at the (110) twin boundary of NiSi (MnP type), 2.94 per nm²", "note": "The clean boundary has 1.17 fΩ m² in r²SCAN. In r²SCAN and PBEsol and LAK this cell or the clean one lacks the second, refined self-consistent run, so their difference is less sure.", "r²SCAN": 9.0, "PBEsol": 6.0, "LAK": 10.0}, {"member": "Al in place of Si at the (111) twin boundary of NiSi (MnP type), 2.63 per nm²", "note": "The clean boundary has 1.55 fΩ m² in r²SCAN. In r²SCAN the guest hardly binds to this boundary, if at all, so it wouldn't gather there. Its site lies 1.4 Å from the plane. In r²SCAN and PBEsol and LAK this cell or the clean one lacks the second, refined self-consistent run, so their difference is less sure.", "r²SCAN": 0.0, "PBEsol": 0.0, "LAK": 0.0}, {"member": "Al in place of Si at the (112)[1-10] symmetric tilt boundary of MoSi2 (C11b), 2.44 per nm²", "note": "The clean boundary has 14.8 fΩ m² in r²SCAN. In r²SCAN and PBEsol and LAK this cell or the clean one lacks the second, refined self-consistent run, so their difference is less sure. That matters more in this crystal. In the transmission's longer slab r²SCAN leaves a force of 0.11 eV/Å on a relaxed atom. In r²SCAN, PBEsol and LAK: a crystal has few channels. ", "r²SCAN": 85.0, "PBEsol": 76.0, "LAK": 100.0}, {"member": "Al in place of Si at the (113) twin boundary of TiSi2 (C54), 2.79 per nm²", "note": "The clean boundary has 1.67 fΩ m² in r²SCAN. In r²SCAN and PBEsol and LAK this cell or the clean one lacks the second, refined self-consistent run, so their difference is less sure.", "r²SCAN": 6.0, "PBEsol": 5.0, "LAK": 6.0}, {"member": "Al in place of Si at the (131) twin boundary of TiSi2 (C54), 2.74 per nm²", "note": "The clean boundary has 1.94 fΩ m² in r²SCAN. In r²SCAN and PBEsol and LAK this cell or the clean one lacks the second, refined self-consistent run, so their difference is less sure.", "r²SCAN": -19.0, "PBEsol": -19.0, "LAK": -19.0}, {"member": "Al in place of Si at the Σ11 (113)[1-10] symmetric tilt boundary of CoSi2 (fluorite), 2.13 per nm²", "note": "The clean boundary has 1.99 fΩ m² in r²SCAN. In r²SCAN and PBEsol and LAK this cell or the clean one lacks the second, refined self-consistent run, so their difference is less sure.", "r²SCAN": -22.0, "PBEsol": -21.0, "LAK": -23.0}, {"member": "Al in place of Si at the Σ3 (112)[1-10] symmetric tilt boundary of CoSi2 (fluorite), 2.89 per nm²", "note": "The clean boundary has 1.71 fΩ m² in r²SCAN. In r²SCAN and PBEsol and LAK this cell or the clean one lacks the second, refined self-consistent run, so their difference is less sure.", "r²SCAN": 9.0, "PBEsol": 9.0, "LAK": 10.0}, {"member": "Al in place of Si at the Σ5 (310)[001] symmetric tilt boundary of CoSi2 (fluorite), 1.12 per nm²", "note": "The clean boundary has 2.35 fΩ m² in r²SCAN. Few or none of the search's random starts led straight to this form, so a lower one may well exist. In r²SCAN and PBEsol and LAK this cell or the clean one lacks the second, refined self-consistent run, so their difference is less sure.", "r²SCAN": 0.0, "PBEsol": 0.0, "LAK": -1.0}, {"member": "Al in place of Si at the Σ9 (221)[1-10] symmetric tilt boundary of CoSi2 (fluorite), 2.36 per nm²", "note": "The clean boundary has 1.98 fΩ m² in r²SCAN. In r²SCAN and PBEsol and LAK this cell or the clean one lacks the second, refined self-consistent run, so their difference is less sure.", "r²SCAN": -11.0, "PBEsol": -11.0, "LAK": -11.0}, {"member": "Al in place of Ti at the (011) twin boundary of TiSi2 (C54), 3.53 per nm²", "note": "The clean boundary has 0.827 fΩ m² in r²SCAN. In r²SCAN and PBEsol and LAK this cell or the clean one lacks the second, refined self-consistent run, so their difference is less sure.", "r²SCAN": 140.0, "PBEsol": 153.0, "LAK": 137.0}, {"member": "Al in place of Ti at the (101) twin boundary of TiSi2 (C54), 2.49 per nm²", "note": "The clean boundary has 0.982 fΩ m² in r²SCAN. In r²SCAN and PBEsol and LAK this cell or the clean one lacks the second, refined self-consistent run, so their difference is less sure.", "r²SCAN": 36.0, "PBEsol": 42.0, "LAK": 36.0}, {"member": "Al in place of Ti at the (113) twin boundary of TiSi2 (C54), 2.79 per nm²", "note": "The clean boundary has 1.67 fΩ m² in r²SCAN. In r²SCAN and PBEsol and LAK this cell or the clean one lacks the second, refined self-consistent run, so their difference is less sure.", "r²SCAN": 23.0, "PBEsol": 24.0, "LAK": 23.0}, {"member": "Al in place of Ti at the (131) twin boundary of TiSi2 (C54), 2.74 per nm²", "note": "The clean boundary has 1.94 fΩ m² in r²SCAN. In r²SCAN and PBEsol and LAK this cell or the clean one lacks the second, refined self-consistent run, so their difference is less sure.", "r²SCAN": 5.0, "PBEsol": 5.0, "LAK": 4.0}], "agreement": {"margin": 3.0, "all methods": {"on_each_member's_sign": {"agree": 96, "disagree": 0, "too_close_to_tell": 17}, "on_each_pair's_order": {"agree": 5434, "disagree": 86, "too_close_to_tell": 808}}, "PBEsol against r²SCAN": {"on_each_member's_sign": {"agree": 100, "disagree": 0, "too_close_to_tell": 13}, "on_each_pair's_order": {"agree": 5622, "disagree": 7, "too_close_to_tell": 699}, "mean_difference": -1.54, "mean_absolute_difference_as_percent_of_the_mean_size": 7.2, "mean_absolute_difference_in_changes_between_members_as_percent_of_their_mean_size": 9.3}, "LAK against r²SCAN": {"on_each_member's_sign": {"agree": 98, "disagree": 0, "too_close_to_tell": 15}, "on_each_pair's_order": {"agree": 5612, "disagree": 15, "too_close_to_tell": 701}, "mean_difference": 2.02, "mean_absolute_difference_as_percent_of_the_mean_size": 8.0, "mean_absolute_difference_in_changes_between_members_as_percent_of_their_mean_size": 10.5}, "PBEsol+SOC against r²SCAN": {"on_each_member's_sign": {"agree": 13, "disagree": 0, "too_close_to_tell": 1}, "on_each_pair's_order": {"agree": 75, "disagree": 2, "too_close_to_tell": 14}, "mean_difference": -10.7, "mean_absolute_difference_as_percent_of_the_mean_size": 24.3, "mean_absolute_difference_in_changes_between_members_as_percent_of_their_mean_size": 32.1}}}]}